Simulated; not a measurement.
{"series": "XPS shifts: added H atoms in amorphous In₂O₃", "what_changes": "the site", "about": "These values are gathered from the members' own records, and the series may have further members that aren't given here. A pair of members is compared in the methods that have both. The methods disagree on it if two put it in opposite orders, each by more than any stated margin, and it's otherwise too close to tell if one is within that margin. Signs are counted likewise. A percentage is null where the mean size is within the margin. Agreement between methods doesn't show that they're right.", "quantities": [{"quantity": "the change from the perfect film in the mean initial-state shift of the O within 4 Å of the defect at charge −1, in eV", "methods_and_checks": ["Plane-wave PAW DFT in VASP 6.6.1, with the potentials In_d, Ga_d_GW, Zn, O and H, at 450 eV, in a periodic amorphous cell of about 72 metal atoms, made self-consistent at the one k-point (¼, ¼, ¼). Each run begins with a rough one in PBEsol, which in a charged cell gives a BRMIX warning, as it starts from neutral atoms. Every run is a single point at a structure that r²SCAN relaxed in our DFT code, in a cell that a learned potential had quenched. A defect's structure is a minimum from a search about one site. It needn't be the lowest there, nor its charge the stable one. The cell has one defect for about 100 O, and a uniform background cancels any charge. Its O are matched to the perfect film's by the least movement, which also names any vacant site, and a distance from the defect is from the nearest of that site and its H. r²SCAN and LAK are meta-GGAs, and HSE06 is a screened hybrid. A shift is a core electron's binding energy, as XPS sees it, less its element's mean in the perfect cell. An initial-state shift has no hole, and is that of the depth of r²SCAN's 1s level, for the metals too. A shift with the hole comes from the cost in total energy of taking an electron from one atom's O 1s, In 3d, Ga 2p or Zn 2p shell and out of the cell, while the valence electrons relax, without spin, and the atoms and the other core electrons are held. That cost less the 1s level's depth is set against its mean over eight O, or two atoms of that metal, drawn at random from the perfect cell, and the difference is added to the initial-state shift. A defect's cell is aligned with the perfect one on the levels of the half of the atoms that lie furthest from the defect. The atoms described are any hydroxyl's O, the nearest metal to any H on metal and, where electrons are trapped, the nearby metal or pair of metals whose spheres gain most s electrons in r²SCAN. Beside an H, those must also match the metals that hold the electrons in our DFT code. If that leaves no O or no metal, the most changed one is added, which is that within 4 Å whose 1s level the defect moves most, up or down. In, Ga and Zn count as bonded to O within 2.65, 2.35 and 2.5 Å, and to H within 2.45, 2.2 and 2.25, and H to O within 1.3. An initial-state shift can have the wrong sign beside a defect: in our first 450 or so defects, r²SCAN's hole added 0.4 to 1.0 eV at a hydroxyl, and took 0.3 to 1.0 eV from a metal with trapped electrons, 0.2 ± 0.1 from a hydride's metal and 0.1 ± 0.2 from an O beside a vacancy. Beside a charged defect that was alone, with no free carriers, the shifts would be roughly 0.2 eV higher for each positive charge and lower for each negative one, which can be 100% of them, and that isn't added. The few drawn atoms leave the zero of the shifts with a hole unsure by about 0.04 eV, or 8% of a shift of 0.5 eV. In five defects' cells, a cutoff of 600 eV or four k-points moved r²SCAN's shifts by at most 0.01 eV, or 2% of their mean size. Between gases, such shifts were within about 5% of those of PySCF with all electrons, though each metal had only two or three gases. No larger cell was tried, and no second code has repeated a film. Against hydroxyls' measured O 1s shifts in eight crystalline hydroxides and oxyhydroxides, r²SCAN's were 14% (0.16 eV) off on average, mostly too small, which passes our bar of 25%. LAK's and HSE06's were 12% off. In amorphous InGaZnO₄, ZnGa₂O₄ and ZnAl₂O₄, seven separations of O 1s from a metal's line, less the same in that metal's own oxide, were 92% (0.23 eV) off in r²SCAN, which misses that bar, though the sources themselves scatter by 0.1 to 0.3 eV. The shifts of metal–metal bonds in GaSe and InSe had the right sign and were 33% too small, but are too few for a test. No shift at a vacancy or a hydride was checked."], "members": [{"member": "cell 1, site 115", "note": "Its form leaves a lasting rearrangement of the film. Its form is of a sort that usually isn't the lowest at this charge.", "r²SCAN": -0.2}, {"member": "cell 1, site 159", "note": "Its form is of a sort that usually isn't the lowest at this charge.", "r²SCAN": -0.07}, {"member": "cell 1, site 163", "note": "Its form is of a sort that usually isn't the lowest at this charge.", "r²SCAN": -0.1}, {"member": "cell 1, site 90", "note": "Its form is of a sort that usually isn't the lowest at this charge.", "r²SCAN": -0.07}, {"member": "cell 2, site 110", "note": "Its form is of a sort that usually isn't the lowest at this charge.", "r²SCAN": -0.07}, {"member": "cell 2, site 152", "note": "Its form is of a sort that usually isn't the lowest at this charge."}, {"member": "cell 2, site 161", "note": "Its form is of a sort that usually isn't the lowest at this charge.", "r²SCAN": -0.05}, {"member": "cell 2, site 78", "note": "Its form lies over another that a wider search found at its site. Its form is of a sort that usually isn't the lowest at this charge.", "r²SCAN": -0.14}, {"member": "cell 2, site 78, from a later search", "note": "Its form is of a sort that usually isn't the lowest at this charge.", "r²SCAN": -0.18}, {"member": "cell 3, site 100", "note": "Its form is of a sort that usually isn't the lowest at this charge.", "r²SCAN": -0.17}, {"member": "cell 3, site 153", "note": "Its form is of a sort that usually isn't the lowest at this charge.", "r²SCAN": 0.01}, {"member": "cell 3, site 165", "note": "Its form is of a sort that usually isn't the lowest at this charge.", "r²SCAN": -0.04}, {"member": "cell 3, site 75", "note": "Its form leaves a lasting rearrangement of the film. Its form is of a sort that usually isn't the lowest at this charge.", "r²SCAN": -0.05}, {"member": "cell 4, site 104", "note": "Its form leaves a lasting rearrangement of the film. Its form is of a sort that usually isn't the lowest at this charge.", "r²SCAN": -0.1}, {"member": "cell 4, site 116", "note": "Its form leaves a lasting rearrangement of the film. Its form is of a sort that usually isn't the lowest at this charge.", "r²SCAN": -0.04}, {"member": "cell 4, site 143", "note": "Its form leaves a lasting rearrangement of the film. Its form is of a sort that usually isn't the lowest at this charge.", "r²SCAN": 0.02}, {"member": "cell 4, site 148", "note": "Its form leaves a lasting rearrangement of the film. Its form is of a sort that usually isn't the lowest at this charge.", "r²SCAN": -0.11}, {"member": "cell 5, site 125", "note": "Its form is of a sort that usually isn't the lowest at this charge."}, {"member": "cell 5, site 128", "note": "Its form leaves a lasting rearrangement of the film. Its form is of a sort that usually isn't the lowest at this charge.", "r²SCAN": -0.08}, {"member": "cell 5, site 153", "note": "Its form is of a sort that usually isn't the lowest at this charge.", "r²SCAN": -0.09}, {"member": "cell 5, site 174", "note": "Its form leaves a lasting rearrangement of the film. Its form is of a sort that usually isn't the lowest at this charge.", "r²SCAN": -0.01}, {"member": "cell 6, site 127", "note": "Its form is of a sort that usually isn't the lowest at this charge.", "r²SCAN": -0.12}, {"member": "cell 6, site 162", "note": "Its form is of a sort that usually isn't the lowest at this charge. Its form relaxes to another structure in HSE06.", "r²SCAN": -0.22}, {"member": "cell 6, site 78", "note": "Its form is of a sort that usually isn't the lowest at this charge.", "r²SCAN": -0.06}, {"member": "cell 7, site 129", "note": "Its form is of a sort that usually isn't the lowest at this charge.", "r²SCAN": -0.18}, {"member": "cell 7, site 157", "note": "Its form is of a sort that usually isn't the lowest at this charge.", "r²SCAN": -0.07}, {"member": "cell 7, site 78", "note": "Its form is of a sort that usually isn't the lowest at this charge.", "r²SCAN": -0.08}, {"member": "cell 7, site 91", "note": "Its form leaves a lasting rearrangement of the film. Its form is of a sort that usually isn't the lowest at this charge.", "r²SCAN": -0.02}]}, {"quantity": "the change from the perfect film in the number of the cell's O with an initial-state shift of over +0.8 eV at charge −1", "methods_and_checks": ["Plane-wave PAW DFT in VASP 6.6.1, with the potentials In_d, Ga_d_GW, Zn, O and H, at 450 eV, in a periodic amorphous cell of about 72 metal atoms, made self-consistent at the one k-point (¼, ¼, ¼). Each run begins with a rough one in PBEsol, which in a charged cell gives a BRMIX warning, as it starts from neutral atoms. Every run is a single point at a structure that r²SCAN relaxed in our DFT code, in a cell that a learned potential had quenched. A defect's structure is a minimum from a search about one site. It needn't be the lowest there, nor its charge the stable one. The cell has one defect for about 100 O, and a uniform background cancels any charge. Its O are matched to the perfect film's by the least movement, which also names any vacant site, and a distance from the defect is from the nearest of that site and its H. r²SCAN and LAK are meta-GGAs, and HSE06 is a screened hybrid. A shift is a core electron's binding energy, as XPS sees it, less its element's mean in the perfect cell. An initial-state shift has no hole, and is that of the depth of r²SCAN's 1s level, for the metals too. A shift with the hole comes from the cost in total energy of taking an electron from one atom's O 1s, In 3d, Ga 2p or Zn 2p shell and out of the cell, while the valence electrons relax, without spin, and the atoms and the other core electrons are held. That cost less the 1s level's depth is set against its mean over eight O, or two atoms of that metal, drawn at random from the perfect cell, and the difference is added to the initial-state shift. A defect's cell is aligned with the perfect one on the levels of the half of the atoms that lie furthest from the defect. The atoms described are any hydroxyl's O, the nearest metal to any H on metal and, where electrons are trapped, the nearby metal or pair of metals whose spheres gain most s electrons in r²SCAN. Beside an H, those must also match the metals that hold the electrons in our DFT code. If that leaves no O or no metal, the most changed one is added, which is that within 4 Å whose 1s level the defect moves most, up or down. In, Ga and Zn count as bonded to O within 2.65, 2.35 and 2.5 Å, and to H within 2.45, 2.2 and 2.25, and H to O within 1.3. An initial-state shift can have the wrong sign beside a defect: in our first 450 or so defects, r²SCAN's hole added 0.4 to 1.0 eV at a hydroxyl, and took 0.3 to 1.0 eV from a metal with trapped electrons, 0.2 ± 0.1 from a hydride's metal and 0.1 ± 0.2 from an O beside a vacancy. Beside a charged defect that was alone, with no free carriers, the shifts would be roughly 0.2 eV higher for each positive charge and lower for each negative one, which can be 100% of them, and that isn't added. The few drawn atoms leave the zero of the shifts with a hole unsure by about 0.04 eV, or 8% of a shift of 0.5 eV. In five defects' cells, a cutoff of 600 eV or four k-points moved r²SCAN's shifts by at most 0.01 eV, or 2% of their mean size. Between gases, such shifts were within about 5% of those of PySCF with all electrons, though each metal had only two or three gases. No larger cell was tried, and no second code has repeated a film. Against hydroxyls' measured O 1s shifts in eight crystalline hydroxides and oxyhydroxides, r²SCAN's were 14% (0.16 eV) off on average, mostly too small, which passes our bar of 25%. LAK's and HSE06's were 12% off. In amorphous InGaZnO₄, ZnGa₂O₄ and ZnAl₂O₄, seven separations of O 1s from a metal's line, less the same in that metal's own oxide, were 92% (0.23 eV) off in r²SCAN, which misses that bar, though the sources themselves scatter by 0.1 to 0.3 eV. The shifts of metal–metal bonds in GaSe and InSe had the right sign and were 33% too small, but are too few for a test. No shift at a vacancy or a hydride was checked."], "members": [{"member": "cell 1, site 115", "note": "Its form leaves a lasting rearrangement of the film. Its form is of a sort that usually isn't the lowest at this charge.", "r²SCAN": 0.0}, {"member": "cell 1, site 159", "note": "Its form is of a sort that usually isn't the lowest at this charge.", "r²SCAN": 0.0}, {"member": "cell 1, site 163", "note": "Its form is of a sort that usually isn't the lowest at this charge.", "r²SCAN": 0.0}, {"member": "cell 1, site 90", "note": "Its form is of a sort that usually isn't the lowest at this charge.", "r²SCAN": 0.0}, {"member": "cell 2, site 110", "note": "Its form is of a sort that usually isn't the lowest at this charge.", "r²SCAN": 0.0}, {"member": "cell 2, site 152", "note": "Its form is of a sort that usually isn't the lowest at this charge.", "r²SCAN": -1.0}, {"member": "cell 2, site 161", "note": "Its form is of a sort that usually isn't the lowest at this charge.", "r²SCAN": -1.0}, {"member": "cell 2, site 78", "note": "Its form lies over another that a wider search found at its site. Its form is of a sort that usually isn't the lowest at this charge.", "r²SCAN": -1.0}, {"member": "cell 2, site 78, from a later search", "note": "Its form is of a sort that usually isn't the lowest at this charge.", "r²SCAN": 0.0}, {"member": "cell 3, site 100", "note": "Its form is of a sort that usually isn't the lowest at this charge.", "r²SCAN": 0.0}, {"member": "cell 3, site 153", "note": "Its form is of a sort that usually isn't the lowest at this charge.", "r²SCAN": 1.0}, {"member": "cell 3, site 165", "note": "Its form is of a sort that usually isn't the lowest at this charge.", "r²SCAN": 0.0}, {"member": "cell 3, site 75", "note": "Its form leaves a lasting rearrangement of the film. Its form is of a sort that usually isn't the lowest at this charge.", "r²SCAN": 0.0}, {"member": "cell 4, site 104", "note": "Its form leaves a lasting rearrangement of the film. Its form is of a sort that usually isn't the lowest at this charge.", "r²SCAN": 1.0}, {"member": "cell 4, site 116", "note": "Its form leaves a lasting rearrangement of the film. Its form is of a sort that usually isn't the lowest at this charge.", "r²SCAN": 0.0}, {"member": "cell 4, site 143", "note": "Its form leaves a lasting rearrangement of the film. Its form is of a sort that usually isn't the lowest at this charge.", "r²SCAN": 0.0}, {"member": "cell 4, site 148", "note": "Its form leaves a lasting rearrangement of the film. Its form is of a sort that usually isn't the lowest at this charge.", "r²SCAN": 0.0}, {"member": "cell 5, site 125", "note": "Its form is of a sort that usually isn't the lowest at this charge.", "r²SCAN": 0.0}, {"member": "cell 5, site 128", "note": "Its form leaves a lasting rearrangement of the film. Its form is of a sort that usually isn't the lowest at this charge.", "r²SCAN": 0.0}, {"member": "cell 5, site 153", "note": "Its form is of a sort that usually isn't the lowest at this charge.", "r²SCAN": 0.0}, {"member": "cell 5, site 174", "note": "Its form leaves a lasting rearrangement of the film. Its form is of a sort that usually isn't the lowest at this charge.", "r²SCAN": 0.0}, {"member": "cell 6, site 127", "note": "Its form is of a sort that usually isn't the lowest at this charge.", "r²SCAN": 0.0}, {"member": "cell 6, site 162", "note": "Its form is of a sort that usually isn't the lowest at this charge. Its form relaxes to another structure in HSE06.", "r²SCAN": 0.0}, {"member": "cell 6, site 78", "note": "Its form is of a sort that usually isn't the lowest at this charge.", "r²SCAN": 0.0}, {"member": "cell 7, site 129", "note": "Its form is of a sort that usually isn't the lowest at this charge.", "r²SCAN": -1.0}, {"member": "cell 7, site 157", "note": "Its form is of a sort that usually isn't the lowest at this charge.", "r²SCAN": 0.0}, {"member": "cell 7, site 78", "note": "Its form is of a sort that usually isn't the lowest at this charge.", "r²SCAN": 0.0}, {"member": "cell 7, site 91", "note": "Its form leaves a lasting rearrangement of the film. Its form is of a sort that usually isn't the lowest at this charge.", "r²SCAN": -1.0}]}, {"quantity": "the change from the perfect film in the mean initial-state shift of the O other than a hydroxyl's within 4 Å of the defect at charge −1 (with two electrons trapped on metals), in eV", "methods_and_checks": ["Plane-wave PAW DFT in VASP 6.6.1, with the potentials In_d, Ga_d_GW, Zn, O and H, at 450 eV, in a periodic amorphous cell of about 72 metal atoms, made self-consistent at the one k-point (¼, ¼, ¼). Each run begins with a rough one in PBEsol, which in a charged cell gives a BRMIX warning, as it starts from neutral atoms. Every run is a single point at a structure that r²SCAN relaxed in our DFT code, in a cell that a learned potential had quenched. A defect's structure is a minimum from a search about one site. It needn't be the lowest there, nor its charge the stable one. The cell has one defect for about 100 O, and a uniform background cancels any charge. Its O are matched to the perfect film's by the least movement, which also names any vacant site, and a distance from the defect is from the nearest of that site and its H. r²SCAN and LAK are meta-GGAs, and HSE06 is a screened hybrid. A shift is a core electron's binding energy, as XPS sees it, less its element's mean in the perfect cell. An initial-state shift has no hole, and is that of the depth of r²SCAN's 1s level, for the metals too. A shift with the hole comes from the cost in total energy of taking an electron from one atom's O 1s, In 3d, Ga 2p or Zn 2p shell and out of the cell, while the valence electrons relax, without spin, and the atoms and the other core electrons are held. That cost less the 1s level's depth is set against its mean over eight O, or two atoms of that metal, drawn at random from the perfect cell, and the difference is added to the initial-state shift. A defect's cell is aligned with the perfect one on the levels of the half of the atoms that lie furthest from the defect. The atoms described are any hydroxyl's O, the nearest metal to any H on metal and, where electrons are trapped, the nearby metal or pair of metals whose spheres gain most s electrons in r²SCAN. Beside an H, those must also match the metals that hold the electrons in our DFT code. If that leaves no O or no metal, the most changed one is added, which is that within 4 Å whose 1s level the defect moves most, up or down. In, Ga and Zn count as bonded to O within 2.65, 2.35 and 2.5 Å, and to H within 2.45, 2.2 and 2.25, and H to O within 1.3. An initial-state shift can have the wrong sign beside a defect: in our first 450 or so defects, r²SCAN's hole added 0.4 to 1.0 eV at a hydroxyl, and took 0.3 to 1.0 eV from a metal with trapped electrons, 0.2 ± 0.1 from a hydride's metal and 0.1 ± 0.2 from an O beside a vacancy. Beside a charged defect that was alone, with no free carriers, the shifts would be roughly 0.2 eV higher for each positive charge and lower for each negative one, which can be 100% of them, and that isn't added. The few drawn atoms leave the zero of the shifts with a hole unsure by about 0.04 eV, or 8% of a shift of 0.5 eV. In five defects' cells, a cutoff of 600 eV or four k-points moved r²SCAN's shifts by at most 0.01 eV, or 2% of their mean size. Between gases, such shifts were within about 5% of those of PySCF with all electrons, though each metal had only two or three gases. No larger cell was tried, and no second code has repeated a film. Against hydroxyls' measured O 1s shifts in eight crystalline hydroxides and oxyhydroxides, r²SCAN's were 14% (0.16 eV) off on average, mostly too small, which passes our bar of 25%. LAK's and HSE06's were 12% off. In amorphous InGaZnO₄, ZnGa₂O₄ and ZnAl₂O₄, seven separations of O 1s from a metal's line, less the same in that metal's own oxide, were 92% (0.23 eV) off in r²SCAN, which misses that bar, though the sources themselves scatter by 0.1 to 0.3 eV. The shifts of metal–metal bonds in GaSe and InSe had the right sign and were 33% too small, but are too few for a test. No shift at a vacancy or a hydride was checked."], "members": [{"member": "cell 1, site 115", "note": "Its form is shallow in r²SCAN, and may ionise in a larger cell. Its form leaves a lasting rearrangement of the film. Its form is of a sort that in HSE06 is almost never as stable as charge +1, except in Ga-rich films with no In. Its form relaxes to another structure in HSE06.", "r²SCAN": -0.13}, {"member": "cell 1, site 159", "note": "Its form is shallow in r²SCAN, and may ionise in a larger cell. Its form leaves a lasting rearrangement of the film. Its form is of a sort that in HSE06 is almost never as stable as charge +1, except in Ga-rich films with no In.", "r²SCAN": 0.08}, {"member": "cell 1, site 163", "note": "Its form is shallow in r²SCAN, and may ionise in a larger cell. Its form leaves a lasting rearrangement of the film. Its form is of a sort that in HSE06 is almost never as stable as charge +1, except in Ga-rich films with no In.", "r²SCAN": 0.24}, {"member": "cell 1, site 90", "note": "Its form leaves a lasting rearrangement of the film. Its form is of a sort that in HSE06 is almost never as stable as charge +1, except in Ga-rich films with no In. Its form relaxes to another structure in HSE06.", "r²SCAN": 0.05}, {"member": "cell 2, site 110", "note": "Its form is shallow in r²SCAN, and may ionise in a larger cell. Its form lies over another that a wider search found at its site. Its form is of a sort that in HSE06 is almost never as stable as charge +1, except in Ga-rich films with no In.", "r²SCAN": 0.0}, {"note": "Its form is shallow in r²SCAN, and may ionise in a larger cell. Its form leaves a lasting rearrangement of the film. Its form is of a sort that in HSE06 is almost never as stable as charge +1, except in Ga-rich films with no In.", "r²SCAN": -0.08}, {"member": "cell 2, site 161", "note": "Its form is shallow in r²SCAN, and may ionise in a larger cell. Its form leaves a lasting rearrangement of the film. Its form is of a sort that in HSE06 is almost never as stable as charge +1, except in Ga-rich films with no In.", "r²SCAN": -0.14}, {"member": "cell 2, site 78", "note": "Its form is shallow in r²SCAN, and may ionise in a larger cell. Its form leaves a lasting rearrangement of the film. Its form lies over another that a wider search found at its site. Its form is of a sort that in HSE06 is almost never as stable as charge +1, except in Ga-rich films with no In.", "r²SCAN": -0.14}, {"member": "cell 2, site 78, from a later search", "note": "Its form is shallow in r²SCAN, and may ionise in a larger cell. Its form leaves a lasting rearrangement of the film. Its form is of a sort that in HSE06 is almost never as stable as charge +1, except in Ga-rich films with no In.", "r²SCAN": -0.02}, {"member": "cell 3, site 100", "note": "Its form is shallow in r²SCAN, and may ionise in a larger cell. Its form is of a sort that in HSE06 is almost never as stable as charge +1, except in Ga-rich films with no In.", "r²SCAN": -0.03}, {"member": "cell 3, site 153", "note": "Its form is shallow in r²SCAN, and may ionise in a larger cell. Its form leaves a lasting rearrangement of the film. Its form is of a sort that in HSE06 is almost never as stable as charge +1, except in Ga-rich films with no In.", "r²SCAN": 0.0}, {"member": "cell 3, site 165", "note": "Its form is shallow in r²SCAN, and may ionise in a larger cell. Its form is of a sort that in HSE06 is almost never as stable as charge +1, except in Ga-rich films with no In.", "r²SCAN": 0.02}, {"member": "cell 3, site 75", "note": "Its form is shallow in r²SCAN, and may ionise in a larger cell. Its form leaves a lasting rearrangement of the film. Its form lies over another that a wider search found at its site. Its form is of a sort that in HSE06 is almost never as stable as charge +1, except in Ga-rich films with no In.", "r²SCAN": -0.16}, {"member": "cell 3, site 75, from a search of the whole cell", "note": "Its form is shallow in r²SCAN, and may ionise in a larger cell. Its form leaves a lasting rearrangement of the film. Its form is of a sort that in HSE06 is almost never as stable as charge +1, except in Ga-rich films with no In.", "r²SCAN": 0.03}, {"member": "cell 4, site 104", "note": "Its form is shallow in r²SCAN, and may ionise in a larger cell. Its form leaves a lasting rearrangement of the film. Its form is of a sort that in HSE06 is almost never as stable as charge +1, except in Ga-rich films with no In.", "r²SCAN": 0.04}, {"member": "cell 4, site 116", "note": "Its form is shallow in r²SCAN, and may ionise in a larger cell. Its form leaves a lasting rearrangement of the film. Its form is of a sort that in HSE06 is almost never as stable as charge +1, except in Ga-rich films with no In.", "r²SCAN": -0.06}, {"member": "cell 4, site 143", "note": "Its form is shallow in r²SCAN, and may ionise in a larger cell. Its form is of a sort that in HSE06 is almost never as stable as charge +1, except in Ga-rich films with no In.", "r²SCAN": -0.01}, {"member": "cell 4, site 148", "note": "Its form leaves a lasting rearrangement of the film. Its form is of a sort that in HSE06 is almost never as stable as charge +1, except in Ga-rich films with no In.", "r²SCAN": -0.08}, {"member": "cell 5, site 125", "note": "Its form is shallow in r²SCAN, and may ionise in a larger cell. Its form lies over another that a wider search found at its site. Its form is of a sort that in HSE06 is almost never as stable as charge +1, except in Ga-rich films with no In. Its form relaxes to another structure in HSE06.", "r²SCAN": -0.13}, {"member": "cell 5, site 125, from a search of the whole cell", "note": "Its form is shallow in r²SCAN, and may ionise in a larger cell. Its form leaves a lasting rearrangement of the film. Its form is of a sort that in HSE06 is almost never as stable as charge +1, except in Ga-rich films with no In.", "r²SCAN": 0.1}, {"member": "cell 5, site 128", "note": "Its form is shallow in r²SCAN, and may ionise in a larger cell. Its form lies over another that a wider search found at its site. Its form is of a sort that in HSE06 is almost never as stable as charge +1, except in Ga-rich films with no In.", "r²SCAN": -0.25}, {"member": "cell 5, site 128, from a search of the whole cell", "note": "Its form is shallow in r²SCAN, and may ionise in a larger cell. Its form is of a sort that in HSE06 is almost never as stable as charge +1, except in Ga-rich films with no In.", "r²SCAN": -0.09}, {"member": "cell 5, site 153", "note": "Its form is shallow in r²SCAN, and may ionise in a larger cell. Its form leaves a lasting rearrangement of the film. Its form lies over another that a wider search found at its site. Its form is of a sort that in HSE06 is almost never as stable as charge +1, except in Ga-rich films with no In.", "r²SCAN": -0.13}, {"member": "cell 5, site 174", "note": "Its form leaves a lasting rearrangement of the film. Its form is of a sort that in HSE06 is almost never as stable as charge +1, except in Ga-rich films with no In.", "r²SCAN": 0.19}, {"member": "cell 6, site 127", "note": "Its form is shallow in r²SCAN, and may ionise in a larger cell. Its form leaves a lasting rearrangement of the film. Its form lies over another that a wider search found at its site. Its form is of a sort that in HSE06 is almost never as stable as charge +1, except in Ga-rich films with no In. Its form relaxes to another structure in HSE06.", "r²SCAN": 0.08}, {"member": "cell 6, site 127, from a search of the whole cell", "note": "Its form is of a sort that in HSE06 is almost never as stable as charge +1, except in Ga-rich films with no In.", "r²SCAN": 0.03}, {"member": "cell 6, site 162", "note": "Its form is shallow in r²SCAN, and may ionise in a larger cell. Its form leaves a lasting rearrangement of the film. Its form lies over another that a wider search found at its site. Its form is of a sort that in HSE06 is almost never as stable as charge +1, except in Ga-rich films with no In."}, {"member": "cell 6, site 162, from a search of the whole cell", "note": "Its form leaves a lasting rearrangement of the film. Its form is of a sort that in HSE06 is almost never as stable as charge +1, except in Ga-rich films with no In.", "r²SCAN": -0.01}, {"member": "cell 6, site 176", "note": "Its form is shallow in r²SCAN, and may ionise in a larger cell. Its form is of a sort that in HSE06 is almost never as stable as charge +1, except in Ga-rich films with no In.", "r²SCAN": 0.01}, {"member": "cell 6, site 78", "note": "Its form is shallow in r²SCAN, and may ionise in a larger cell. Its form leaves a lasting rearrangement of the film. Its form lies over another that a wider search found at its site. Its form is of a sort that in HSE06 is almost never as stable as charge +1, except in Ga-rich films with no In.", "r²SCAN": -0.07}, {"member": "cell 7, site 129", "note": "Its form is shallow in r²SCAN, and may ionise in a larger cell. Its form leaves a lasting rearrangement of the film. Its form is of a sort that in HSE06 is almost never as stable as charge +1, except in Ga-rich films with no In.", "r²SCAN": -0.14}, {"member": "cell 7, site 157", "note": "Its form is shallow in r²SCAN, and may ionise in a larger cell. Its form leaves a lasting rearrangement of the film. Its form lies over another that a wider search found at its site. Its form is of a sort that in HSE06 is almost never as stable as charge +1, except in Ga-rich films with no In.", "r²SCAN": -0.02}, {"member": "cell 7, site 78", "note": "Its form leaves a lasting rearrangement of the film. Its form lies over another that a wider search found at its site. Its form is of a sort that in HSE06 is almost never as stable as charge +1, except in Ga-rich films with no In.", "r²SCAN": -0.07}, {"member": "cell 7, site 78, from a search of the whole cell", "note": "Its form leaves a lasting rearrangement of the film. Its form is of a sort that in HSE06 is almost never as stable as charge +1, except in Ga-rich films with no In.", "r²SCAN": -0.18}, {"member": "cell 7, site 91", "note": "Its form is shallow in r²SCAN, and may ionise in a larger cell. Its form leaves a lasting rearrangement of the film. Its form is of a sort that in HSE06 is almost never as stable as charge +1, except in Ga-rich films with no In.", "r²SCAN": 0.03}]}, {"quantity": "the change from the perfect film in the number of the cell's O other than a hydroxyl's with an initial-state shift of over +0.8 eV at charge −1 (with two electrons trapped on metals)", "methods_and_checks": ["Plane-wave PAW DFT in VASP 6.6.1, with the potentials In_d, Ga_d_GW, Zn, O and H, at 450 eV, in a periodic amorphous cell of about 72 metal atoms, made self-consistent at the one k-point (¼, ¼, ¼). Each run begins with a rough one in PBEsol, which in a charged cell gives a BRMIX warning, as it starts from neutral atoms. Every run is a single point at a structure that r²SCAN relaxed in our DFT code, in a cell that a learned potential had quenched. A defect's structure is a minimum from a search about one site. It needn't be the lowest there, nor its charge the stable one. The cell has one defect for about 100 O, and a uniform background cancels any charge. Its O are matched to the perfect film's by the least movement, which also names any vacant site, and a distance from the defect is from the nearest of that site and its H. r²SCAN and LAK are meta-GGAs, and HSE06 is a screened hybrid. A shift is a core electron's binding energy, as XPS sees it, less its element's mean in the perfect cell. An initial-state shift has no hole, and is that of the depth of r²SCAN's 1s level, for the metals too. A shift with the hole comes from the cost in total energy of taking an electron from one atom's O 1s, In 3d, Ga 2p or Zn 2p shell and out of the cell, while the valence electrons relax, without spin, and the atoms and the other core electrons are held. That cost less the 1s level's depth is set against its mean over eight O, or two atoms of that metal, drawn at random from the perfect cell, and the difference is added to the initial-state shift. A defect's cell is aligned with the perfect one on the levels of the half of the atoms that lie furthest from the defect. The atoms described are any hydroxyl's O, the nearest metal to any H on metal and, where electrons are trapped, the nearby metal or pair of metals whose spheres gain most s electrons in r²SCAN. Beside an H, those must also match the metals that hold the electrons in our DFT code. If that leaves no O or no metal, the most changed one is added, which is that within 4 Å whose 1s level the defect moves most, up or down. In, Ga and Zn count as bonded to O within 2.65, 2.35 and 2.5 Å, and to H within 2.45, 2.2 and 2.25, and H to O within 1.3. An initial-state shift can have the wrong sign beside a defect: in our first 450 or so defects, r²SCAN's hole added 0.4 to 1.0 eV at a hydroxyl, and took 0.3 to 1.0 eV from a metal with trapped electrons, 0.2 ± 0.1 from a hydride's metal and 0.1 ± 0.2 from an O beside a vacancy. Beside a charged defect that was alone, with no free carriers, the shifts would be roughly 0.2 eV higher for each positive charge and lower for each negative one, which can be 100% of them, and that isn't added. The few drawn atoms leave the zero of the shifts with a hole unsure by about 0.04 eV, or 8% of a shift of 0.5 eV. In five defects' cells, a cutoff of 600 eV or four k-points moved r²SCAN's shifts by at most 0.01 eV, or 2% of their mean size. Between gases, such shifts were within about 5% of those of PySCF with all electrons, though each metal had only two or three gases. No larger cell was tried, and no second code has repeated a film. Against hydroxyls' measured O 1s shifts in eight crystalline hydroxides and oxyhydroxides, r²SCAN's were 14% (0.16 eV) off on average, mostly too small, which passes our bar of 25%. LAK's and HSE06's were 12% off. In amorphous InGaZnO₄, ZnGa₂O₄ and ZnAl₂O₄, seven separations of O 1s from a metal's line, less the same in that metal's own oxide, were 92% (0.23 eV) off in r²SCAN, which misses that bar, though the sources themselves scatter by 0.1 to 0.3 eV. The shifts of metal–metal bonds in GaSe and InSe had the right sign and were 33% too small, but are too few for a test. No shift at a vacancy or a hydride was checked."], "members": [{"member": "cell 1, site 115", "note": "Its form is shallow in r²SCAN, and may ionise in a larger cell. Its form leaves a lasting rearrangement of the film. Its form is of a sort that in HSE06 is almost never as stable as charge +1, except in Ga-rich films with no In. Its form relaxes to another structure in HSE06.", "r²SCAN": 1.0}, {"member": "cell 1, site 159", "note": "Its form is shallow in r²SCAN, and may ionise in a larger cell. Its form leaves a lasting rearrangement of the film. Its form is of a sort that in HSE06 is almost never as stable as charge +1, except in Ga-rich films with no In.", "r²SCAN": 0.0}, {"member": "cell 1, site 163", "note": "Its form is shallow in r²SCAN, and may ionise in a larger cell. Its form leaves a lasting rearrangement of the film. Its form is of a sort that in HSE06 is almost never as stable as charge +1, except in Ga-rich films with no In.", "r²SCAN": 1.0}, {"member": "cell 1, site 90", "note": "Its form leaves a lasting rearrangement of the film. Its form is of a sort that in HSE06 is almost never as stable as charge +1, except in Ga-rich films with no In. Its form relaxes to another structure in HSE06.", "r²SCAN": 0.0}, {"member": "cell 2, site 110", "note": "Its form is shallow in r²SCAN, and may ionise in a larger cell. Its form lies over another that a wider search found at its site. Its form is of a sort that in HSE06 is almost never as stable as charge +1, except in Ga-rich films with no In.", "r²SCAN": -1.0}, {"note": "Its form is shallow in r²SCAN, and may ionise in a larger cell. Its form leaves a lasting rearrangement of the film. Its form is of a sort that in HSE06 is almost never as stable as charge +1, except in Ga-rich films with no In.", "r²SCAN": -2.0}, {"member": "cell 2, site 161", "note": "Its form is shallow in r²SCAN, and may ionise in a larger cell. Its form leaves a lasting rearrangement of the film. Its form is of a sort that in HSE06 is almost never as stable as charge +1, except in Ga-rich films with no In.", "r²SCAN": -1.0}, {"member": "cell 2, site 78", "note": "Its form is shallow in r²SCAN, and may ionise in a larger cell. Its form leaves a lasting rearrangement of the film. Its form lies over another that a wider search found at its site. Its form is of a sort that in HSE06 is almost never as stable as charge +1, except in Ga-rich films with no In.", "r²SCAN": -1.0}, {"member": "cell 2, site 78, from a later search", "note": "Its form is shallow in r²SCAN, and may ionise in a larger cell. Its form leaves a lasting rearrangement of the film. Its form is of a sort that in HSE06 is almost never as stable as charge +1, except in Ga-rich films with no In.", "r²SCAN": 0.0}, {"member": "cell 3, site 100", "note": "Its form is shallow in r²SCAN, and may ionise in a larger cell. Its form is of a sort that in HSE06 is almost never as stable as charge +1, except in Ga-rich films with no In.", "r²SCAN": 1.0}, {"member": "cell 3, site 153", "note": "Its form is shallow in r²SCAN, and may ionise in a larger cell. Its form leaves a lasting rearrangement of the film. Its form is of a sort that in HSE06 is almost never as stable as charge +1, except in Ga-rich films with no In.", "r²SCAN": 0.0}, {"member": "cell 3, site 165", "note": "Its form is shallow in r²SCAN, and may ionise in a larger cell. Its form is of a sort that in HSE06 is almost never as stable as charge +1, except in Ga-rich films with no In.", "r²SCAN": 0.0}, {"member": "cell 3, site 75", "note": "Its form is shallow in r²SCAN, and may ionise in a larger cell. Its form leaves a lasting rearrangement of the film. Its form lies over another that a wider search found at its site. Its form is of a sort that in HSE06 is almost never as stable as charge +1, except in Ga-rich films with no In.", "r²SCAN": 2.0}, {"member": "cell 3, site 75, from a search of the whole cell", "note": "Its form is shallow in r²SCAN, and may ionise in a larger cell. Its form leaves a lasting rearrangement of the film. Its form is of a sort that in HSE06 is almost never as stable as charge +1, except in Ga-rich films with no In.", "r²SCAN": 0.0}, {"member": "cell 4, site 104", "note": "Its form is shallow in r²SCAN, and may ionise in a larger cell. Its form leaves a lasting rearrangement of the film. Its form is of a sort that in HSE06 is almost never as stable as charge +1, except in Ga-rich films with no In.", "r²SCAN": 0.0}, {"member": "cell 4, site 116", "note": "Its form is shallow in r²SCAN, and may ionise in a larger cell. Its form leaves a lasting rearrangement of the film. Its form is of a sort that in HSE06 is almost never as stable as charge +1, except in Ga-rich films with no In.", "r²SCAN": 0.0}, {"member": "cell 4, site 143", "note": "Its form is shallow in r²SCAN, and may ionise in a larger cell. Its form is of a sort that in HSE06 is almost never as stable as charge +1, except in Ga-rich films with no In.", "r²SCAN": 0.0}, {"member": "cell 4, site 148", "note": "Its form leaves a lasting rearrangement of the film. Its form is of a sort that in HSE06 is almost never as stable as charge +1, except in Ga-rich films with no In.", "r²SCAN": 0.0}, {"member": "cell 5, site 125", "note": "Its form is shallow in r²SCAN, and may ionise in a larger cell. Its form lies over another that a wider search found at its site. Its form is of a sort that in HSE06 is almost never as stable as charge +1, except in Ga-rich films with no In. Its form relaxes to another structure in HSE06.", "r²SCAN": 0.0}, {"member": "cell 5, site 125, from a search of the whole cell", "note": "Its form is shallow in r²SCAN, and may ionise in a larger cell. Its form leaves a lasting rearrangement of the film. Its form is of a sort that in HSE06 is almost never as stable as charge +1, except in Ga-rich films with no In.", "r²SCAN": 1.0}, {"member": "cell 5, site 128", "note": "Its form is shallow in r²SCAN, and may ionise in a larger cell. Its form lies over another that a wider search found at its site. Its form is of a sort that in HSE06 is almost never as stable as charge +1, except in Ga-rich films with no In.", "r²SCAN": 0.0}, {"member": "cell 5, site 128, from a search of the whole cell", "note": "Its form is shallow in r²SCAN, and may ionise in a larger cell. Its form is of a sort that in HSE06 is almost never as stable as charge +1, except in Ga-rich films with no In.", "r²SCAN": 0.0}, {"member": "cell 5, site 153", "note": "Its form is shallow in r²SCAN, and may ionise in a larger cell. Its form leaves a lasting rearrangement of the film. Its form lies over another that a wider search found at its site. Its form is of a sort that in HSE06 is almost never as stable as charge +1, except in Ga-rich films with no In.", "r²SCAN": 0.0}, {"member": "cell 5, site 174", "note": "Its form leaves a lasting rearrangement of the film. Its form is of a sort that in HSE06 is almost never as stable as charge +1, except in Ga-rich films with no In.", "r²SCAN": 0.0}, {"member": "cell 6, site 127", "note": "Its form is shallow in r²SCAN, and may ionise in a larger cell. Its form leaves a lasting rearrangement of the film. Its form lies over another that a wider search found at its site. Its form is of a sort that in HSE06 is almost never as stable as charge +1, except in Ga-rich films with no In. Its form relaxes to another structure in HSE06.", "r²SCAN": 2.0}, {"member": "cell 6, site 127, from a search of the whole cell", "note": "Its form is of a sort that in HSE06 is almost never as stable as charge +1, except in Ga-rich films with no In.", "r²SCAN": 1.0}, {"member": "cell 6, site 162", "note": "Its form is shallow in r²SCAN, and may ionise in a larger cell. Its form leaves a lasting rearrangement of the film. Its form lies over another that a wider search found at its site. Its form is of a sort that in HSE06 is almost never as stable as charge +1, except in Ga-rich films with no In.", "r²SCAN": 0.0}, {"member": "cell 6, site 162, from a search of the whole cell", "note": "Its form leaves a lasting rearrangement of the film. Its form is of a sort that in HSE06 is almost never as stable as charge +1, except in Ga-rich films with no In.", "r²SCAN": 1.0}, {"member": "cell 6, site 176", "note": "Its form is shallow in r²SCAN, and may ionise in a larger cell. Its form is of a sort that in HSE06 is almost never as stable as charge +1, except in Ga-rich films with no In.", "r²SCAN": 0.0}, {"member": "cell 6, site 78", "note": "Its form is shallow in r²SCAN, and may ionise in a larger cell. Its form leaves a lasting rearrangement of the film. Its form lies over another that a wider search found at its site. Its form is of a sort that in HSE06 is almost never as stable as charge +1, except in Ga-rich films with no In.", "r²SCAN": 0.0}, {"member": "cell 7, site 129", "note": "Its form is shallow in r²SCAN, and may ionise in a larger cell. Its form leaves a lasting rearrangement of the film. Its form is of a sort that in HSE06 is almost never as stable as charge +1, except in Ga-rich films with no In.", "r²SCAN": 1.0}, {"member": "cell 7, site 157", "note": "Its form is shallow in r²SCAN, and may ionise in a larger cell. Its form leaves a lasting rearrangement of the film. Its form lies over another that a wider search found at its site. Its form is of a sort that in HSE06 is almost never as stable as charge +1, except in Ga-rich films with no In.", "r²SCAN": -1.0}, {"member": "cell 7, site 78", "note": "Its form leaves a lasting rearrangement of the film. Its form lies over another that a wider search found at its site. Its form is of a sort that in HSE06 is almost never as stable as charge +1, except in Ga-rich films with no In.", "r²SCAN": 0.0}, {"member": "cell 7, site 78, from a search of the whole cell", "note": "Its form leaves a lasting rearrangement of the film. Its form is of a sort that in HSE06 is almost never as stable as charge +1, except in Ga-rich films with no In.", "r²SCAN": 0.0}, {"member": "cell 7, site 91", "note": "Its form is shallow in r²SCAN, and may ionise in a larger cell. Its form leaves a lasting rearrangement of the film. Its form is of a sort that in HSE06 is almost never as stable as charge +1, except in Ga-rich films with no In.", "r²SCAN": -1.0}]}, {"quantity": "the change from the perfect film in the mean initial-state shift of the O other than a hydroxyl's within 4 Å of the defect at charge +1, in eV", "methods_and_checks": ["Plane-wave PAW DFT in VASP 6.6.1, with the potentials In_d, Ga_d_GW, Zn, O and H, at 450 eV, in a periodic amorphous cell of about 72 metal atoms, made self-consistent at the one k-point (¼, ¼, ¼). Each run begins with a rough one in PBEsol, which in a charged cell gives a BRMIX warning, as it starts from neutral atoms. Every run is a single point at a structure that r²SCAN relaxed in our DFT code, in a cell that a learned potential had quenched. A defect's structure is a minimum from a search about one site. It needn't be the lowest there, nor its charge the stable one. The cell has one defect for about 100 O, and a uniform background cancels any charge. Its O are matched to the perfect film's by the least movement, which also names any vacant site, and a distance from the defect is from the nearest of that site and its H. r²SCAN and LAK are meta-GGAs, and HSE06 is a screened hybrid. A shift is a core electron's binding energy, as XPS sees it, less its element's mean in the perfect cell. An initial-state shift has no hole, and is that of the depth of r²SCAN's 1s level, for the metals too. A shift with the hole comes from the cost in total energy of taking an electron from one atom's O 1s, In 3d, Ga 2p or Zn 2p shell and out of the cell, while the valence electrons relax, without spin, and the atoms and the other core electrons are held. That cost less the 1s level's depth is set against its mean over eight O, or two atoms of that metal, drawn at random from the perfect cell, and the difference is added to the initial-state shift. A defect's cell is aligned with the perfect one on the levels of the half of the atoms that lie furthest from the defect. The atoms described are any hydroxyl's O, the nearest metal to any H on metal and, where electrons are trapped, the nearby metal or pair of metals whose spheres gain most s electrons in r²SCAN. Beside an H, those must also match the metals that hold the electrons in our DFT code. If that leaves no O or no metal, the most changed one is added, which is that within 4 Å whose 1s level the defect moves most, up or down. In, Ga and Zn count as bonded to O within 2.65, 2.35 and 2.5 Å, and to H within 2.45, 2.2 and 2.25, and H to O within 1.3. An initial-state shift can have the wrong sign beside a defect: in our first 450 or so defects, r²SCAN's hole added 0.4 to 1.0 eV at a hydroxyl, and took 0.3 to 1.0 eV from a metal with trapped electrons, 0.2 ± 0.1 from a hydride's metal and 0.1 ± 0.2 from an O beside a vacancy. Beside a charged defect that was alone, with no free carriers, the shifts would be roughly 0.2 eV higher for each positive charge and lower for each negative one, which can be 100% of them, and that isn't added. The few drawn atoms leave the zero of the shifts with a hole unsure by about 0.04 eV, or 8% of a shift of 0.5 eV. In five defects' cells, a cutoff of 600 eV or four k-points moved r²SCAN's shifts by at most 0.01 eV, or 2% of their mean size. Between gases, such shifts were within about 5% of those of PySCF with all electrons, though each metal had only two or three gases. No larger cell was tried, and no second code has repeated a film. Against hydroxyls' measured O 1s shifts in eight crystalline hydroxides and oxyhydroxides, r²SCAN's were 14% (0.16 eV) off on average, mostly too small, which passes our bar of 25%. LAK's and HSE06's were 12% off. In amorphous InGaZnO₄, ZnGa₂O₄ and ZnAl₂O₄, seven separations of O 1s from a metal's line, less the same in that metal's own oxide, were 92% (0.23 eV) off in r²SCAN, which misses that bar, though the sources themselves scatter by 0.1 to 0.3 eV. The shifts of metal–metal bonds in GaSe and InSe had the right sign and were 33% too small, but are too few for a test. No shift at a vacancy or a hydride was checked."], "members": [{"member": "cell 1, site 115", "r²SCAN": 0.13}, {"member": "cell 1, site 159", "r²SCAN": 0.11}, {"member": "cell 1, site 163", "note": "Its form relaxes to another structure in HSE06.", "r²SCAN": 0.16}, {"member": "cell 1, site 90", "r²SCAN": 0.06}, {"member": "cell 2, site 110", "r²SCAN": -0.02}, {"member": "cell 2, site 152", "r²SCAN": 0.1}, {"member": "cell 2, site 161", "r²SCAN": 0.07}, {"member": "cell 2, site 78", "note": "Its form lies over another that a wider search found at its site.", "r²SCAN": -0.04}, {"member": "cell 2, site 78, from a later search", "r²SCAN": 0.09}, {"member": "cell 3, site 100", "note": "Its form leaves a lasting rearrangement of the film.", "r²SCAN": 0.11}, {"member": "cell 3, site 153", "r²SCAN": 0.11}, {"member": "cell 3, site 165", "note": "Its form leaves a lasting rearrangement of the film.", "r²SCAN": -0.07}, {"member": "cell 3, site 75", "r²SCAN": 0.17}, {"member": "cell 4, site 104", "r²SCAN": 0.05}, {"member": "cell 4, site 116", "r²SCAN": 0.11}, {"member": "cell 4, site 143", "r²SCAN": 0.09}, {"member": "cell 4, site 148", "r²SCAN": 0.09}, {"member": "cell 5, site 125", "r²SCAN": 0.16}, {"member": "cell 5, site 128", "r²SCAN": 0.08}, {"member": "cell 5, site 153", "r²SCAN": 0.1}, {"member": "cell 5, site 174", "r²SCAN": 0.13}, {"member": "cell 6, site 127", "note": "Its form lies over another that a wider search found at its site. Its form relaxes to another structure in HSE06.", "r²SCAN": 0.12}, {"member": "cell 6, site 162", "r²SCAN": 0.1}, {"member": "cell 6, site 176", "note": "Its form relaxes to another structure in HSE06.", "r²SCAN": 0.14}, {"member": "cell 6, site 78", "r²SCAN": 0.12}, {"member": "cell 7, site 129", "note": "Its form lies over another that a wider search found at its site.", "r²SCAN": 0.13}, {"member": "cell 7, site 157", "note": "Its form leaves a lasting rearrangement of the film. Its form lies over another that a wider search found at its site.", "r²SCAN": -0.04}, {"member": "cell 7, site 78", "r²SCAN": 0.13}, {"member": "cell 7, site 91", "r²SCAN": 0.14}]}, {"quantity": "the change from the perfect film in the number of the cell's O other than a hydroxyl's with an initial-state shift of over +0.8 eV at charge +1", "methods_and_checks": ["Plane-wave PAW DFT in VASP 6.6.1, with the potentials In_d, Ga_d_GW, Zn, O and H, at 450 eV, in a periodic amorphous cell of about 72 metal atoms, made self-consistent at the one k-point (¼, ¼, ¼). Each run begins with a rough one in PBEsol, which in a charged cell gives a BRMIX warning, as it starts from neutral atoms. Every run is a single point at a structure that r²SCAN relaxed in our DFT code, in a cell that a learned potential had quenched. A defect's structure is a minimum from a search about one site. It needn't be the lowest there, nor its charge the stable one. The cell has one defect for about 100 O, and a uniform background cancels any charge. Its O are matched to the perfect film's by the least movement, which also names any vacant site, and a distance from the defect is from the nearest of that site and its H. r²SCAN and LAK are meta-GGAs, and HSE06 is a screened hybrid. A shift is a core electron's binding energy, as XPS sees it, less its element's mean in the perfect cell. An initial-state shift has no hole, and is that of the depth of r²SCAN's 1s level, for the metals too. A shift with the hole comes from the cost in total energy of taking an electron from one atom's O 1s, In 3d, Ga 2p or Zn 2p shell and out of the cell, while the valence electrons relax, without spin, and the atoms and the other core electrons are held. That cost less the 1s level's depth is set against its mean over eight O, or two atoms of that metal, drawn at random from the perfect cell, and the difference is added to the initial-state shift. A defect's cell is aligned with the perfect one on the levels of the half of the atoms that lie furthest from the defect. The atoms described are any hydroxyl's O, the nearest metal to any H on metal and, where electrons are trapped, the nearby metal or pair of metals whose spheres gain most s electrons in r²SCAN. Beside an H, those must also match the metals that hold the electrons in our DFT code. If that leaves no O or no metal, the most changed one is added, which is that within 4 Å whose 1s level the defect moves most, up or down. In, Ga and Zn count as bonded to O within 2.65, 2.35 and 2.5 Å, and to H within 2.45, 2.2 and 2.25, and H to O within 1.3. An initial-state shift can have the wrong sign beside a defect: in our first 450 or so defects, r²SCAN's hole added 0.4 to 1.0 eV at a hydroxyl, and took 0.3 to 1.0 eV from a metal with trapped electrons, 0.2 ± 0.1 from a hydride's metal and 0.1 ± 0.2 from an O beside a vacancy. Beside a charged defect that was alone, with no free carriers, the shifts would be roughly 0.2 eV higher for each positive charge and lower for each negative one, which can be 100% of them, and that isn't added. The few drawn atoms leave the zero of the shifts with a hole unsure by about 0.04 eV, or 8% of a shift of 0.5 eV. In five defects' cells, a cutoff of 600 eV or four k-points moved r²SCAN's shifts by at most 0.01 eV, or 2% of their mean size. Between gases, such shifts were within about 5% of those of PySCF with all electrons, though each metal had only two or three gases. No larger cell was tried, and no second code has repeated a film. Against hydroxyls' measured O 1s shifts in eight crystalline hydroxides and oxyhydroxides, r²SCAN's were 14% (0.16 eV) off on average, mostly too small, which passes our bar of 25%. LAK's and HSE06's were 12% off. In amorphous InGaZnO₄, ZnGa₂O₄ and ZnAl₂O₄, seven separations of O 1s from a metal's line, less the same in that metal's own oxide, were 92% (0.23 eV) off in r²SCAN, which misses that bar, though the sources themselves scatter by 0.1 to 0.3 eV. The shifts of metal–metal bonds in GaSe and InSe had the right sign and were 33% too small, but are too few for a test. No shift at a vacancy or a hydride was checked."], "members": [{"member": "cell 1, site 115", "r²SCAN": 1.0}, {"member": "cell 1, site 159", "r²SCAN": 0.0}, {"member": "cell 1, site 163", "note": "Its form relaxes to another structure in HSE06.", "r²SCAN": 1.0}, {"member": "cell 1, site 90", "r²SCAN": 0.0}, {"member": "cell 2, site 110", "r²SCAN": 1.0}, {"member": "cell 2, site 152", "r²SCAN": 0.0}, {"member": "cell 2, site 161", "r²SCAN": 1.0}, {"member": "cell 2, site 78", "note": "Its form lies over another that a wider search found at its site.", "r²SCAN": 1.0}, {"member": "cell 2, site 78, from a later search", "r²SCAN": 0.0}, {"member": "cell 3, site 100", "note": "Its form leaves a lasting rearrangement of the film.", "r²SCAN": 1.0}, {"member": "cell 3, site 153", "r²SCAN": 0.0}, {"member": "cell 3, site 165", "note": "Its form leaves a lasting rearrangement of the film.", "r²SCAN": 1.0}, {"member": "cell 3, site 75", "r²SCAN": 1.0}, {"member": "cell 4, site 104", "r²SCAN": 0.0}, {"member": "cell 4, site 116", "r²SCAN": 0.0}, {"member": "cell 4, site 143", "r²SCAN": 0.0}, {"member": "cell 4, site 148", "r²SCAN": 0.0}, {"member": "cell 5, site 125", "r²SCAN": 0.0}, {"member": "cell 5, site 128", "r²SCAN": 0.0}, {"member": "cell 5, site 153", "r²SCAN": 0.0}, {"member": "cell 5, site 174", "r²SCAN": 0.0}, {"member": "cell 6, site 127", "note": "Its form lies over another that a wider search found at its site. Its form relaxes to another structure in HSE06.", "r²SCAN": 0.0}, {"member": "cell 6, site 162", "r²SCAN": 0.0}, {"member": "cell 6, site 176", "note": "Its form relaxes to another structure in HSE06.", "r²SCAN": 0.0}, {"member": "cell 6, site 78", "r²SCAN": 0.0}, {"member": "cell 7, site 129", "note": "Its form lies over another that a wider search found at its site.", "r²SCAN": 1.0}, {"member": "cell 7, site 157", "note": "Its form leaves a lasting rearrangement of the film. Its form lies over another that a wider search found at its site.", "r²SCAN": -1.0}, {"member": "cell 7, site 78", "r²SCAN": 0.0}, {"member": "cell 7, site 91", "r²SCAN": 0.0}]}, {"quantity": "the In 3d shift of a metal with a share of the trapped electrons at charge −1 (with two electrons trapped on metals), with the hole, in eV", "methods_and_checks": ["Plane-wave PAW DFT in VASP 6.6.1, with the potentials In_d, Ga_d_GW, Zn, O and H, at 450 eV, in a periodic amorphous cell of about 72 metal atoms, made self-consistent at the one k-point (¼, ¼, ¼). Each run begins with a rough one in PBEsol, which in a charged cell gives a BRMIX warning, as it starts from neutral atoms. Every run is a single point at a structure that r²SCAN relaxed in our DFT code, in a cell that a learned potential had quenched. A defect's structure is a minimum from a search about one site. It needn't be the lowest there, nor its charge the stable one. The cell has one defect for about 100 O, and a uniform background cancels any charge. Its O are matched to the perfect film's by the least movement, which also names any vacant site, and a distance from the defect is from the nearest of that site and its H. r²SCAN and LAK are meta-GGAs, and HSE06 is a screened hybrid. A shift is a core electron's binding energy, as XPS sees it, less its element's mean in the perfect cell. An initial-state shift has no hole, and is that of the depth of r²SCAN's 1s level, for the metals too. A shift with the hole comes from the cost in total energy of taking an electron from one atom's O 1s, In 3d, Ga 2p or Zn 2p shell and out of the cell, while the valence electrons relax, without spin, and the atoms and the other core electrons are held. That cost less the 1s level's depth is set against its mean over eight O, or two atoms of that metal, drawn at random from the perfect cell, and the difference is added to the initial-state shift. A defect's cell is aligned with the perfect one on the levels of the half of the atoms that lie furthest from the defect. The atoms described are any hydroxyl's O, the nearest metal to any H on metal and, where electrons are trapped, the nearby metal or pair of metals whose spheres gain most s electrons in r²SCAN. Beside an H, those must also match the metals that hold the electrons in our DFT code. If that leaves no O or no metal, the most changed one is added, which is that within 4 Å whose 1s level the defect moves most, up or down. In, Ga and Zn count as bonded to O within 2.65, 2.35 and 2.5 Å, and to H within 2.45, 2.2 and 2.25, and H to O within 1.3. An initial-state shift can have the wrong sign beside a defect: in our first 450 or so defects, r²SCAN's hole added 0.4 to 1.0 eV at a hydroxyl, and took 0.3 to 1.0 eV from a metal with trapped electrons, 0.2 ± 0.1 from a hydride's metal and 0.1 ± 0.2 from an O beside a vacancy. Beside a charged defect that was alone, with no free carriers, the shifts would be roughly 0.2 eV higher for each positive charge and lower for each negative one, which can be 100% of them, and that isn't added. The few drawn atoms leave the zero of the shifts with a hole unsure by about 0.04 eV, or 8% of a shift of 0.5 eV. In five defects' cells, a cutoff of 600 eV or four k-points moved r²SCAN's shifts by at most 0.01 eV, or 2% of their mean size. Between gases, such shifts were within about 5% of those of PySCF with all electrons, though each metal had only two or three gases. No larger cell was tried, and no second code has repeated a film. Against hydroxyls' measured O 1s shifts in eight crystalline hydroxides and oxyhydroxides, r²SCAN's were 14% (0.16 eV) off on average, mostly too small, which passes our bar of 25%. LAK's and HSE06's were 12% off. In amorphous InGaZnO₄, ZnGa₂O₄ and ZnAl₂O₄, seven separations of O 1s from a metal's line, less the same in that metal's own oxide, were 92% (0.23 eV) off in r²SCAN, which misses that bar, though the sources themselves scatter by 0.1 to 0.3 eV. The shifts of metal–metal bonds in GaSe and InSe had the right sign and were 33% too small, but are too few for a test. No shift at a vacancy or a hydride was checked."], "members": [{"note": "Its form is shallow in r²SCAN, and may ionise in a larger cell. Its form leaves a lasting rearrangement of the film. Its form is of a sort that in HSE06 is almost never as stable as charge +1, except in Ga-rich films with no In. Its form relaxes to another structure in HSE06.", "r²SCAN": -0.24}, {"note": "Its form is shallow in r²SCAN, and may ionise in a larger cell. Its form leaves a lasting rearrangement of the film. Its form is of a sort that in HSE06 is almost never as stable as charge +1, except in Ga-rich films with no In. Its form relaxes to another structure in HSE06.", "r²SCAN": -0.39, "LAK": -0.43, "HSE06": -0.45}, {"member": "cell 1, site 159, In 56 (4 O)", "note": "Its form is shallow in r²SCAN, and may ionise in a larger cell. Its form leaves a lasting rearrangement of the film. Its form is of a sort that in HSE06 is almost never as stable as charge +1, except in Ga-rich films with no In.", "r²SCAN": -0.24, "LAK": -0.28, "HSE06": -0.3}, {"member": "cell 1, site 159, In 59 (4 O)", "note": "Its form is shallow in r²SCAN, and may ionise in a larger cell. Its form leaves a lasting rearrangement of the film. Its form is of a sort that in HSE06 is almost never as stable as charge +1, except in Ga-rich films with no In.", "r²SCAN": -0.22, "LAK": -0.26, "HSE06": -0.28}, {"member": "cell 1, site 163, In 11 (4 O)", "note": "Its form is shallow in r²SCAN, and may ionise in a larger cell. Its form leaves a lasting rearrangement of the film. Its form is of a sort that in HSE06 is almost never as stable as charge +1, except in Ga-rich films with no In.", "r²SCAN": -0.52, "LAK": -0.64, "HSE06": -0.62}, {"member": "cell 1, site 163, In 64 (4 O)", "note": "Its form is shallow in r²SCAN, and may ionise in a larger cell. Its form leaves a lasting rearrangement of the film. Its form is of a sort that in HSE06 is almost never as stable as charge +1, except in Ga-rich films with no In.", "r²SCAN": -0.54, "LAK": -0.6, "HSE06": -0.65}, {"member": "cell 1, site 90, In 21 (4 O)", "note": "Its form leaves a lasting rearrangement of the film. Its form is of a sort that in HSE06 is almost never as stable as charge +1, except in Ga-rich films with no In. Its form relaxes to another structure in HSE06.", "r²SCAN": 0.04, "LAK": 0.01, "HSE06": 0.02}, {"member": "cell 1, site 90, In 4 (4 O)", "note": "Its form leaves a lasting rearrangement of the film. Its form is of a sort that in HSE06 is almost never as stable as charge +1, except in Ga-rich films with no In. Its form relaxes to another structure in HSE06.", "r²SCAN": -0.09, "LAK": -0.13, "HSE06": -0.11}, {"member": "cell 2, site 110, In 51 (5 O)", "note": "Its form is shallow in r²SCAN, and may ionise in a larger cell. Its form lies over another that a wider search found at its site. Its form is of a sort that in HSE06 is almost never as stable as charge +1, except in Ga-rich films with no In.", "LAK": -0.22, "HSE06": -0.3}, {"member": "cell 2, site 110, In 54 (4 O)", "note": "Its form is shallow in r²SCAN, and may ionise in a larger cell. Its form lies over another that a wider search found at its site. Its form is of a sort that in HSE06 is almost never as stable as charge +1, except in Ga-rich films with no In.", "r²SCAN": -0.3, "LAK": -0.34, "HSE06": -0.35}, {"note": "Its form is shallow in r²SCAN, and may ionise in a larger cell. Its form leaves a lasting rearrangement of the film. Its form is of a sort that in HSE06 is almost never as stable as charge +1, except in Ga-rich films with no In."}, {"note": "Its form is shallow in r²SCAN, and may ionise in a larger cell. Its form leaves a lasting rearrangement of the film. Its form is of a sort that in HSE06 is almost never as stable as charge +1, except in Ga-rich films with no In."}, {"member": "cell 2, site 161, In 18 (4 O)", "note": "Its form is shallow in r²SCAN, and may ionise in a larger cell. Its form leaves a lasting rearrangement of the film. Its form is of a sort that in HSE06 is almost never as stable as charge +1, except in Ga-rich films with no In.", "r²SCAN": -0.36, "LAK": -0.4, "HSE06": -0.42}, {"member": "cell 2, site 161, In 43 (4 O)", "note": "Its form is shallow in r²SCAN, and may ionise in a larger cell. Its form leaves a lasting rearrangement of the film. Its form is of a sort that in HSE06 is almost never as stable as charge +1, except in Ga-rich films with no In.", "r²SCAN": -0.24, "LAK": -0.28}, {"member": "cell 2, site 78, In 19 (4 O)", "note": "Its form is shallow in r²SCAN, and may ionise in a larger cell. Its form leaves a lasting rearrangement of the film. Its form lies over another that a wider search found at its site. Its form is of a sort that in HSE06 is almost never as stable as charge +1, except in Ga-rich films with no In.", "r²SCAN": -0.41, "LAK": -0.43, "HSE06": -0.45}, {"member": "cell 2, site 78, In 52 (4 O)", "note": "Its form is shallow in r²SCAN, and may ionise in a larger cell. Its form leaves a lasting rearrangement of the film. Its form lies over another that a wider search found at its site. Its form is of a sort that in HSE06 is almost never as stable as charge +1, except in Ga-rich films with no In.", "r²SCAN": 0.04, "LAK": 0.05, "HSE06": 0.01}, {"member": "cell 2, site 78, from a later search, In 44 (4 O)", "note": "Its form is shallow in r²SCAN, and may ionise in a larger cell. Its form leaves a lasting rearrangement of the film. Its form is of a sort that in HSE06 is almost never as stable as charge +1, except in Ga-rich films with no In.", "LAK": -0.6}, {"member": "cell 3, site 100, In 50 (3 O)", "note": "Its form is shallow in r²SCAN, and may ionise in a larger cell. Its form is of a sort that in HSE06 is almost never as stable as charge +1, except in Ga-rich films with no In.", "r²SCAN": -0.18, "LAK": -0.25, "HSE06": -0.25}, {"member": "cell 3, site 100, In 62 (4 O)", "note": "Its form is shallow in r²SCAN, and may ionise in a larger cell. Its form is of a sort that in HSE06 is almost never as stable as charge +1, except in Ga-rich films with no In.", "LAK": -0.36, "HSE06": -0.35}, {"member": "cell 3, site 153, In 12 (4 O)", "note": "Its form is shallow in r²SCAN, and may ionise in a larger cell. Its form leaves a lasting rearrangement of the film. Its form is of a sort that in HSE06 is almost never as stable as charge +1, except in Ga-rich films with no In.", "r²SCAN": -0.5}, {"member": "cell 3, site 153, In 69 (4 O)", "note": "Its form is shallow in r²SCAN, and may ionise in a larger cell. Its form leaves a lasting rearrangement of the film. Its form is of a sort that in HSE06 is almost never as stable as charge +1, except in Ga-rich films with no In.", "r²SCAN": -0.37, "LAK": -0.46, "HSE06": -0.43}, {"member": "cell 3, site 165, In 0 (5 O)", "note": "Its form is shallow in r²SCAN, and may ionise in a larger cell. Its form is of a sort that in HSE06 is almost never as stable as charge +1, except in Ga-rich films with no In.", "r²SCAN": -0.11, "HSE06": -0.17}, {"member": "cell 3, site 165, In 34 (4 O)", "note": "Its form is shallow in r²SCAN, and may ionise in a larger cell. Its form is of a sort that in HSE06 is almost never as stable as charge +1, except in Ga-rich films with no In.", "r²SCAN": -0.4, "LAK": -0.44, "HSE06": -0.48}, {"member": "cell 3, site 75, In 47 (4 O)", "note": "Its form is shallow in r²SCAN, and may ionise in a larger cell. Its form leaves a lasting rearrangement of the film. Its form lies over another that a wider search found at its site. Its form is of a sort that in HSE06 is almost never as stable as charge +1, except in Ga-rich films with no In.", "r²SCAN": -0.3, "LAK": -0.36, "HSE06": -0.35}, {"member": "cell 3, site 75, In 6 (4 O)", "note": "Its form is shallow in r²SCAN, and may ionise in a larger cell. Its form leaves a lasting rearrangement of the film. Its form lies over another that a wider search found at its site. Its form is of a sort that in HSE06 is almost never as stable as charge +1, except in Ga-rich films with no In.", "r²SCAN": -0.26}, {"member": "cell 3, site 75, from a search of the whole cell, In 0 (5 O)", "note": "Its form is shallow in r²SCAN, and may ionise in a larger cell. Its form leaves a lasting rearrangement of the film. Its form is of a sort that in HSE06 is almost never as stable as charge +1, except in Ga-rich films with no In.", "r²SCAN": -0.08, "LAK": -0.13, "HSE06": -0.13}, {"member": "cell 3, site 75, from a search of the whole cell, In 34 (4 O)", "note": "Its form is shallow in r²SCAN, and may ionise in a larger cell. Its form leaves a lasting rearrangement of the film. Its form is of a sort that in HSE06 is almost never as stable as charge +1, except in Ga-rich films with no In.", "r²SCAN": -0.3, "LAK": -0.33, "HSE06": -0.37}, {"member": "cell 4, site 104, In 10 (3 O)", "note": "Its form is shallow in r²SCAN, and may ionise in a larger cell. Its form leaves a lasting rearrangement of the film. Its form is of a sort that in HSE06 is almost never as stable as charge +1, except in Ga-rich films with no In.", "r²SCAN": -0.56, "LAK": -0.6, "HSE06": -0.65}, {"member": "cell 4, site 116, In 45 (5 O)", "note": "Its form is shallow in r²SCAN, and may ionise in a larger cell. Its form leaves a lasting rearrangement of the film. Its form is of a sort that in HSE06 is almost never as stable as charge +1, except in Ga-rich films with no In.", "r²SCAN": -0.55, "LAK": -0.64, "HSE06": -0.69}, {"member": "cell 4, site 116, In 54 (5 O)", "note": "Its form is shallow in r²SCAN, and may ionise in a larger cell. Its form leaves a lasting rearrangement of the film. Its form is of a sort that in HSE06 is almost never as stable as charge +1, except in Ga-rich films with no In.", "r²SCAN": -0.62, "HSE06": -0.76}, {"member": "cell 4, site 143, In 67 (4 O)", "note": "Its form is shallow in r²SCAN, and may ionise in a larger cell. Its form is of a sort that in HSE06 is almost never as stable as charge +1, except in Ga-rich films with no In.", "r²SCAN": -0.47, "LAK": -0.51, "HSE06": -0.55}, {"member": "cell 4, site 148, In 21 (3 O)", "note": "Its form leaves a lasting rearrangement of the film. Its form is of a sort that in HSE06 is almost never as stable as charge +1, except in Ga-rich films with no In.", "r²SCAN": 0.07, "LAK": 0.01, "HSE06": 0.07}, {"member": "cell 4, site 148, In 50 (4 O)", "note": "Its form leaves a lasting rearrangement of the film. Its form is of a sort that in HSE06 is almost never as stable as charge +1, except in Ga-rich films with no In.", "r²SCAN": -0.03, "LAK": -0.07, "HSE06": -0.05}, {"member": "cell 5, site 125, In 40 (4 O)", "note": "Its form is shallow in r²SCAN, and may ionise in a larger cell. Its form lies over another that a wider search found at its site. Its form is of a sort that in HSE06 is almost never as stable as charge +1, except in Ga-rich films with no In. Its form relaxes to another structure in HSE06.", "r²SCAN": -0.48, "HSE06": -0.55}, {"member": "cell 5, site 125, In 52 (5 O)", "note": "Its form is shallow in r²SCAN, and may ionise in a larger cell. Its form lies over another that a wider search found at its site. Its form is of a sort that in HSE06 is almost never as stable as charge +1, except in Ga-rich films with no In. Its form relaxes to another structure in HSE06.", "r²SCAN": -0.79, "LAK": -0.84, "HSE06": -0.93}, {"member": "cell 5, site 125, from a search of the whole cell, In 27 (4 O)", "note": "Its form is shallow in r²SCAN, and may ionise in a larger cell. Its form leaves a lasting rearrangement of the film. Its form is of a sort that in HSE06 is almost never as stable as charge +1, except in Ga-rich films with no In.", "r²SCAN": 0.09, "LAK": 0.09, "HSE06": 0.05}, {"member": "cell 5, site 125, from a search of the whole cell, In 46 (5 O)", "note": "Its form is shallow in r²SCAN, and may ionise in a larger cell. Its form leaves a lasting rearrangement of the film. Its form is of a sort that in HSE06 is almost never as stable as charge +1, except in Ga-rich films with no In.", "r²SCAN": -0.07, "LAK": -0.11, "HSE06": -0.11}, {"member": "cell 5, site 128, In 2 (4 O)", "note": "Its form is shallow in r²SCAN, and may ionise in a larger cell. Its form lies over another that a wider search found at its site. Its form is of a sort that in HSE06 is almost never as stable as charge +1, except in Ga-rich films with no In.", "r²SCAN": -0.28, "LAK": -0.34, "HSE06": -0.34}, {"member": "cell 5, site 128, In 42 (4 O)", "note": "Its form is shallow in r²SCAN, and may ionise in a larger cell. Its form lies over another that a wider search found at its site. Its form is of a sort that in HSE06 is almost never as stable as charge +1, except in Ga-rich films with no In."}, {"member": "cell 5, site 128, from a search of the whole cell, In 44 (4 O)", "note": "Its form is shallow in r²SCAN, and may ionise in a larger cell. Its form is of a sort that in HSE06 is almost never as stable as charge +1, except in Ga-rich films with no In."}, {"member": "cell 5, site 128, from a search of the whole cell, In 45 (4 O)", "note": "Its form is shallow in r²SCAN, and may ionise in a larger cell. Its form is of a sort that in HSE06 is almost never as stable as charge +1, except in Ga-rich films with no In."}, {"member": "cell 5, site 153, In 40 (4 O)", "note": "Its form is shallow in r²SCAN, and may ionise in a larger cell. Its form leaves a lasting rearrangement of the film. Its form lies over another that a wider search found at its site. Its form is of a sort that in HSE06 is almost never as stable as charge +1, except in Ga-rich films with no In.", "r²SCAN": -0.38, "LAK": -0.41, "HSE06": -0.41}, {"member": "cell 5, site 174, In 24 (4 O)", "note": "Its form leaves a lasting rearrangement of the film. Its form is of a sort that in HSE06 is almost never as stable as charge +1, except in Ga-rich films with no In.", "r²SCAN": -0.08, "LAK": -0.11, "HSE06": -0.09}, {"member": "cell 5, site 174, In 39 (4 O)", "note": "Its form leaves a lasting rearrangement of the film. Its form is of a sort that in HSE06 is almost never as stable as charge +1, except in Ga-rich films with no In.", "r²SCAN": -0.19, "HSE06": -0.22}, {"member": "cell 6, site 127, In 15 (5 O)", "note": "Its form is shallow in r²SCAN, and may ionise in a larger cell. Its form leaves a lasting rearrangement of the film. Its form lies over another that a wider search found at its site. Its form is of a sort that in HSE06 is almost never as stable as charge +1, except in Ga-rich films with no In. Its form relaxes to another structure in HSE06.", "r²SCAN": -0.07, "LAK": -0.12, "HSE06": -0.14}, {"member": "cell 6, site 127, In 8 (3 O)", "note": "Its form is shallow in r²SCAN, and may ionise in a larger cell. Its form leaves a lasting rearrangement of the film. Its form lies over another that a wider search found at its site. Its form is of a sort that in HSE06 is almost never as stable as charge +1, except in Ga-rich films with no In. Its form relaxes to another structure in HSE06.", "LAK": -0.18, "HSE06": -0.22}, {"member": "cell 6, site 127, from a search of the whole cell, In 28 (3 O)", "note": "Its form is of a sort that in HSE06 is almost never as stable as charge +1, except in Ga-rich films with no In.", "r²SCAN": 0.19, "LAK": 0.16, "HSE06": 0.18}, {"member": "cell 6, site 127, from a search of the whole cell, In 52 (4 O)", "note": "Its form is of a sort that in HSE06 is almost never as stable as charge +1, except in Ga-rich films with no In.", "r²SCAN": -0.06, "LAK": -0.11, "HSE06": -0.1}, {"member": "cell 6, site 162, In 26 (4 O)", "note": "Its form is shallow in r²SCAN, and may ionise in a larger cell. Its form leaves a lasting rearrangement of the film. Its form lies over another that a wider search found at its site. Its form is of a sort that in HSE06 is almost never as stable as charge +1, except in Ga-rich films with no In.", "r²SCAN": -0.46, "LAK": -0.48, "HSE06": -0.57}, {"member": "cell 6, site 162, from a search of the whole cell, In 18 (5 O)", "note": "Its form leaves a lasting rearrangement of the film. Its form is of a sort that in HSE06 is almost never as stable as charge +1, except in Ga-rich films with no In.", "r²SCAN": 0.04, "LAK": 0.02, "HSE06": 0.02}, {"member": "cell 6, site 162, from a search of the whole cell, In 68 (3 O)", "note": "Its form leaves a lasting rearrangement of the film. Its form is of a sort that in HSE06 is almost never as stable as charge +1, except in Ga-rich films with no In.", "LAK": 0.14, "HSE06": 0.16}, {"member": "cell 6, site 176, In 23 (4 O)", "note": "Its form is shallow in r²SCAN, and may ionise in a larger cell. Its form is of a sort that in HSE06 is almost never as stable as charge +1, except in Ga-rich films with no In.", "LAK": -0.39, "HSE06": -0.42}, {"member": "cell 6, site 176, In 65 (4 O)", "note": "Its form is shallow in r²SCAN, and may ionise in a larger cell. Its form is of a sort that in HSE06 is almost never as stable as charge +1, except in Ga-rich films with no In.", "r²SCAN": -0.56, "LAK": -0.62, "HSE06": -0.66}, {"member": "cell 6, site 78, In 53 (4 O)", "note": "Its form is shallow in r²SCAN, and may ionise in a larger cell. Its form leaves a lasting rearrangement of the film. Its form lies over another that a wider search found at its site. Its form is of a sort that in HSE06 is almost never as stable as charge +1, except in Ga-rich films with no In.", "r²SCAN": -0.41, "LAK": -0.46, "HSE06": -0.48}, {"member": "cell 6, site 78, In 59 (4 O)", "note": "Its form is shallow in r²SCAN, and may ionise in a larger cell. Its form leaves a lasting rearrangement of the film. Its form lies over another that a wider search found at its site. Its form is of a sort that in HSE06 is almost never as stable as charge +1, except in Ga-rich films with no In.", "LAK": -0.38, "HSE06": -0.4}, {"member": "cell 7, site 129, In 24 (3 O)", "note": "Its form is shallow in r²SCAN, and may ionise in a larger cell. Its form leaves a lasting rearrangement of the film. Its form is of a sort that in HSE06 is almost never as stable as charge +1, except in Ga-rich films with no In.", "LAK": -0.61, "HSE06": -0.7}, {"member": "cell 7, site 157, In 56 (4 O)", "note": "Its form is shallow in r²SCAN, and may ionise in a larger cell. Its form leaves a lasting rearrangement of the film. Its form lies over another that a wider search found at its site. Its form is of a sort that in HSE06 is almost never as stable as charge +1, except in Ga-rich films with no In.", "r²SCAN": -0.48, "LAK": -0.48, "HSE06": -0.61}, {"member": "cell 7, site 78, In 62 (4 O)", "note": "Its form leaves a lasting rearrangement of the film. Its form lies over another that a wider search found at its site. Its form is of a sort that in HSE06 is almost never as stable as charge +1, except in Ga-rich films with no In.", "r²SCAN": -0.04, "LAK": -0.07, "HSE06": -0.07}, {"member": "cell 7, site 78, In 63 (3 O)", "note": "Its form leaves a lasting rearrangement of the film. Its form lies over another that a wider search found at its site. Its form is of a sort that in HSE06 is almost never as stable as charge +1, except in Ga-rich films with no In.", "LAK": -0.19, "HSE06": -0.24}, {"member": "cell 7, site 78, from a search of the whole cell, In 15 (4 O)", "note": "Its form leaves a lasting rearrangement of the film. Its form is of a sort that in HSE06 is almost never as stable as charge +1, except in Ga-rich films with no In.", "r²SCAN": -0.34, "LAK": -0.37, "HSE06": -0.41}, {"member": "cell 7, site 78, from a search of the whole cell, In 63 (3 O)", "note": "Its form leaves a lasting rearrangement of the film. Its form is of a sort that in HSE06 is almost never as stable as charge +1, except in Ga-rich films with no In.", "r²SCAN": -0.1, "LAK": -0.13, "HSE06": -0.14}, {"member": "cell 7, site 91, In 45 (5 O)", "note": "Its form is shallow in r²SCAN, and may ionise in a larger cell. Its form leaves a lasting rearrangement of the film. Its form is of a sort that in HSE06 is almost never as stable as charge +1, except in Ga-rich films with no In.", "r²SCAN": -0.38, "LAK": -0.41, "HSE06": -0.54}, {"member": "cell 7, site 91, In 54 (5 O)", "note": "Its form is shallow in r²SCAN, and may ionise in a larger cell. Its form leaves a lasting rearrangement of the film. Its form is of a sort that in HSE06 is almost never as stable as charge +1, except in Ga-rich films with no In.", "r²SCAN": -0.73, "LAK": -0.81, "HSE06": -0.89}]}, {"quantity": "the In 3d shift of the nearest metal to an H on metal at charge −1, with the hole, in eV", "methods_and_checks": ["Plane-wave PAW DFT in VASP 6.6.1, with the potentials In_d, Ga_d_GW, Zn, O and H, at 450 eV, in a periodic amorphous cell of about 72 metal atoms, made self-consistent at the one k-point (¼, ¼, ¼). Each run begins with a rough one in PBEsol, which in a charged cell gives a BRMIX warning, as it starts from neutral atoms. Every run is a single point at a structure that r²SCAN relaxed in our DFT code, in a cell that a learned potential had quenched. A defect's structure is a minimum from a search about one site. It needn't be the lowest there, nor its charge the stable one. The cell has one defect for about 100 O, and a uniform background cancels any charge. Its O are matched to the perfect film's by the least movement, which also names any vacant site, and a distance from the defect is from the nearest of that site and its H. r²SCAN and LAK are meta-GGAs, and HSE06 is a screened hybrid. A shift is a core electron's binding energy, as XPS sees it, less its element's mean in the perfect cell. An initial-state shift has no hole, and is that of the depth of r²SCAN's 1s level, for the metals too. A shift with the hole comes from the cost in total energy of taking an electron from one atom's O 1s, In 3d, Ga 2p or Zn 2p shell and out of the cell, while the valence electrons relax, without spin, and the atoms and the other core electrons are held. That cost less the 1s level's depth is set against its mean over eight O, or two atoms of that metal, drawn at random from the perfect cell, and the difference is added to the initial-state shift. A defect's cell is aligned with the perfect one on the levels of the half of the atoms that lie furthest from the defect. The atoms described are any hydroxyl's O, the nearest metal to any H on metal and, where electrons are trapped, the nearby metal or pair of metals whose spheres gain most s electrons in r²SCAN. Beside an H, those must also match the metals that hold the electrons in our DFT code. If that leaves no O or no metal, the most changed one is added, which is that within 4 Å whose 1s level the defect moves most, up or down. In, Ga and Zn count as bonded to O within 2.65, 2.35 and 2.5 Å, and to H within 2.45, 2.2 and 2.25, and H to O within 1.3. An initial-state shift can have the wrong sign beside a defect: in our first 450 or so defects, r²SCAN's hole added 0.4 to 1.0 eV at a hydroxyl, and took 0.3 to 1.0 eV from a metal with trapped electrons, 0.2 ± 0.1 from a hydride's metal and 0.1 ± 0.2 from an O beside a vacancy. Beside a charged defect that was alone, with no free carriers, the shifts would be roughly 0.2 eV higher for each positive charge and lower for each negative one, which can be 100% of them, and that isn't added. The few drawn atoms leave the zero of the shifts with a hole unsure by about 0.04 eV, or 8% of a shift of 0.5 eV. In five defects' cells, a cutoff of 600 eV or four k-points moved r²SCAN's shifts by at most 0.01 eV, or 2% of their mean size. Between gases, such shifts were within about 5% of those of PySCF with all electrons, though each metal had only two or three gases. No larger cell was tried, and no second code has repeated a film. Against hydroxyls' measured O 1s shifts in eight crystalline hydroxides and oxyhydroxides, r²SCAN's were 14% (0.16 eV) off on average, mostly too small, which passes our bar of 25%. LAK's and HSE06's were 12% off. In amorphous InGaZnO₄, ZnGa₂O₄ and ZnAl₂O₄, seven separations of O 1s from a metal's line, less the same in that metal's own oxide, were 92% (0.23 eV) off in r²SCAN, which misses that bar, though the sources themselves scatter by 0.1 to 0.3 eV. The shifts of metal–metal bonds in GaSe and InSe had the right sign and were 33% too small, but are too few for a test. No shift at a vacancy or a hydride was checked."], "members": [{"note": "Its form leaves a lasting rearrangement of the film. Its form is of a sort that usually isn't the lowest at this charge.", "LAK": -0.16, "HSE06": -0.16}, {"member": "cell 1, site 159, In 36 (4 O and 1 H)", "note": "Its form is of a sort that usually isn't the lowest at this charge.", "r²SCAN": -0.05, "LAK": -0.07, "HSE06": -0.06}, {"member": "cell 1, site 163, In 9 (5 O and 1 H)", "note": "Its form is of a sort that usually isn't the lowest at this charge.", "r²SCAN": -0.51, "LAK": -0.57, "HSE06": -0.54}, {"member": "cell 1, site 90, In 70 (5 O and 1 H)", "note": "Its form is of a sort that usually isn't the lowest at this charge.", "r²SCAN": -0.38, "LAK": -0.4, "HSE06": -0.41}, {"member": "cell 2, site 110, In 19 (5 O and 1 H)", "note": "Its form is of a sort that usually isn't the lowest at this charge.", "r²SCAN": -0.26, "LAK": -0.28}, {"note": "Its form is of a sort that usually isn't the lowest at this charge.", "r²SCAN": -0.01, "LAK": -0.01, "HSE06": -0.03}, {"member": "cell 2, site 161, In 67 (5 O and 1 H)", "note": "Its form is of a sort that usually isn't the lowest at this charge.", "r²SCAN": -0.3}, {"member": "cell 2, site 78, In 35 (5 O and 1 H)", "note": "Its form lies over another that a wider search found at its site. Its form is of a sort that usually isn't the lowest at this charge.", "r²SCAN": -0.28, "LAK": -0.3}, {"member": "cell 2, site 78, from a later search, In 69 (4 O and 1 H)", "note": "Its form is of a sort that usually isn't the lowest at this charge.", "r²SCAN": -0.28, "LAK": -0.28}, {"member": "cell 3, site 100, In 40 (4 O and 1 H)", "note": "Its form is of a sort that usually isn't the lowest at this charge.", "r²SCAN": -0.07, "LAK": -0.12, "HSE06": -0.08}, {"member": "cell 3, site 153, In 26 (5 O and 1 H)", "note": "Its form is of a sort that usually isn't the lowest at this charge.", "r²SCAN": -0.24, "HSE06": -0.28}, {"member": "cell 3, site 165, In 59 (5 O and 1 H)", "note": "Its form is of a sort that usually isn't the lowest at this charge.", "r²SCAN": -0.28, "HSE06": -0.3}, {"member": "cell 3, site 75, In 34 (4 O and 1 H)", "note": "Its form leaves a lasting rearrangement of the film. Its form is of a sort that usually isn't the lowest at this charge.", "LAK": 0.2, "HSE06": 0.22}, {"member": "cell 4, site 104, In 42 (5 O and 1 H)", "note": "Its form leaves a lasting rearrangement of the film. Its form is of a sort that usually isn't the lowest at this charge.", "r²SCAN": -0.13, "LAK": -0.14}, {"member": "cell 4, site 116, In 52 (4 O and 1 H)", "note": "Its form leaves a lasting rearrangement of the film. Its form is of a sort that usually isn't the lowest at this charge.", "r²SCAN": -0.12, "LAK": -0.18, "HSE06": -0.13}, {"member": "cell 4, site 143, In 24 (5 O and 1 H)", "note": "Its form leaves a lasting rearrangement of the film. Its form is of a sort that usually isn't the lowest at this charge.", "r²SCAN": -0.43, "LAK": -0.46, "HSE06": -0.45}, {"member": "cell 4, site 148, In 55 (6 O and 1 H)", "note": "Its form leaves a lasting rearrangement of the film. Its form is of a sort that usually isn't the lowest at this charge.", "r²SCAN": 0.09, "LAK": 0.1, "HSE06": 0.07}, {"member": "cell 5, site 125, In 39 (6 O and 1 H)", "note": "Its form is of a sort that usually isn't the lowest at this charge.", "LAK": -0.17, "HSE06": -0.18}, {"member": "cell 5, site 128, In 58 (6 O and 1 H)", "note": "Its form leaves a lasting rearrangement of the film. Its form is of a sort that usually isn't the lowest at this charge.", "r²SCAN": 0.17, "LAK": 0.19, "HSE06": 0.16}, {"member": "cell 5, site 153, In 63 (5 O and 1 H)", "note": "Its form is of a sort that usually isn't the lowest at this charge.", "r²SCAN": -0.02, "LAK": -0.02, "HSE06": -0.02}, {"member": "cell 5, site 174, In 67 (5 O and 1 H)", "note": "Its form leaves a lasting rearrangement of the film. Its form is of a sort that usually isn't the lowest at this charge.", "r²SCAN": 0.17, "LAK": 0.17, "HSE06": 0.16}, {"member": "cell 6, site 127, In 24 (4 O and 1 H)", "note": "Its form is of a sort that usually isn't the lowest at this charge.", "LAK": -0.34, "HSE06": -0.33}, {"member": "cell 6, site 162, In 31 (5 O and 1 H)", "note": "Its form is of a sort that usually isn't the lowest at this charge. Its form relaxes to another structure in HSE06.", "r²SCAN": -0.22, "LAK": -0.24, "HSE06": -0.24}, {"member": "cell 6, site 78, In 65 (4 O and 1 H)", "note": "Its form is of a sort that usually isn't the lowest at this charge.", "r²SCAN": 0.3, "LAK": 0.28}, {"member": "cell 7, site 129, In 24 (3 O and 1 H)", "note": "Its form is of a sort that usually isn't the lowest at this charge.", "r²SCAN": 0.1, "LAK": 0.07, "HSE06": 0.09}, {"member": "cell 7, site 157, In 48 (5 O and 1 H)", "note": "Its form is of a sort that usually isn't the lowest at this charge.", "r²SCAN": -0.34, "LAK": -0.35, "HSE06": -0.4}, {"member": "cell 7, site 78, In 15 (4 O and 1 H)", "note": "Its form is of a sort that usually isn't the lowest at this charge.", "r²SCAN": -0.43, "LAK": -0.48, "HSE06": -0.48}, {"member": "cell 7, site 91, In 10 (5 O and 1 H)", "note": "Its form leaves a lasting rearrangement of the film. Its form is of a sort that usually isn't the lowest at this charge.", "r²SCAN": -0.01, "LAK": 0.0, "HSE06": -0.07}]}, {"quantity": "the In 3d shift of the most changed metal within 4 Å at charge +1, with the hole, in eV", "methods_and_checks": ["Plane-wave PAW DFT in VASP 6.6.1, with the potentials In_d, Ga_d_GW, Zn, O and H, at 450 eV, in a periodic amorphous cell of about 72 metal atoms, made self-consistent at the one k-point (¼, ¼, ¼). Each run begins with a rough one in PBEsol, which in a charged cell gives a BRMIX warning, as it starts from neutral atoms. Every run is a single point at a structure that r²SCAN relaxed in our DFT code, in a cell that a learned potential had quenched. A defect's structure is a minimum from a search about one site. It needn't be the lowest there, nor its charge the stable one. The cell has one defect for about 100 O, and a uniform background cancels any charge. Its O are matched to the perfect film's by the least movement, which also names any vacant site, and a distance from the defect is from the nearest of that site and its H. r²SCAN and LAK are meta-GGAs, and HSE06 is a screened hybrid. A shift is a core electron's binding energy, as XPS sees it, less its element's mean in the perfect cell. An initial-state shift has no hole, and is that of the depth of r²SCAN's 1s level, for the metals too. A shift with the hole comes from the cost in total energy of taking an electron from one atom's O 1s, In 3d, Ga 2p or Zn 2p shell and out of the cell, while the valence electrons relax, without spin, and the atoms and the other core electrons are held. That cost less the 1s level's depth is set against its mean over eight O, or two atoms of that metal, drawn at random from the perfect cell, and the difference is added to the initial-state shift. A defect's cell is aligned with the perfect one on the levels of the half of the atoms that lie furthest from the defect. The atoms described are any hydroxyl's O, the nearest metal to any H on metal and, where electrons are trapped, the nearby metal or pair of metals whose spheres gain most s electrons in r²SCAN. Beside an H, those must also match the metals that hold the electrons in our DFT code. If that leaves no O or no metal, the most changed one is added, which is that within 4 Å whose 1s level the defect moves most, up or down. In, Ga and Zn count as bonded to O within 2.65, 2.35 and 2.5 Å, and to H within 2.45, 2.2 and 2.25, and H to O within 1.3. An initial-state shift can have the wrong sign beside a defect: in our first 450 or so defects, r²SCAN's hole added 0.4 to 1.0 eV at a hydroxyl, and took 0.3 to 1.0 eV from a metal with trapped electrons, 0.2 ± 0.1 from a hydride's metal and 0.1 ± 0.2 from an O beside a vacancy. Beside a charged defect that was alone, with no free carriers, the shifts would be roughly 0.2 eV higher for each positive charge and lower for each negative one, which can be 100% of them, and that isn't added. The few drawn atoms leave the zero of the shifts with a hole unsure by about 0.04 eV, or 8% of a shift of 0.5 eV. In five defects' cells, a cutoff of 600 eV or four k-points moved r²SCAN's shifts by at most 0.01 eV, or 2% of their mean size. Between gases, such shifts were within about 5% of those of PySCF with all electrons, though each metal had only two or three gases. No larger cell was tried, and no second code has repeated a film. Against hydroxyls' measured O 1s shifts in eight crystalline hydroxides and oxyhydroxides, r²SCAN's were 14% (0.16 eV) off on average, mostly too small, which passes our bar of 25%. LAK's and HSE06's were 12% off. In amorphous InGaZnO₄, ZnGa₂O₄ and ZnAl₂O₄, seven separations of O 1s from a metal's line, less the same in that metal's own oxide, were 92% (0.23 eV) off in r²SCAN, which misses that bar, though the sources themselves scatter by 0.1 to 0.3 eV. The shifts of metal–metal bonds in GaSe and InSe had the right sign and were 33% too small, but are too few for a test. No shift at a vacancy or a hydride was checked."], "members": [{"r²SCAN": 0.56, "HSE06": 0.59}, {"member": "cell 1, site 159, In 8 (6 O)", "r²SCAN": 0.35, "LAK": 0.38, "HSE06": 0.36}, {"member": "cell 1, site 163, In 34 (6 O)", "note": "Its form relaxes to another structure in HSE06.", "r²SCAN": 0.37, "LAK": 0.39, "HSE06": 0.39}, {"member": "cell 1, site 90, In 33 (6 O)", "r²SCAN": -0.01, "LAK": 0.0, "HSE06": -0.01}, {"member": "cell 2, site 110, In 41 (5 O)", "r²SCAN": 0.11, "LAK": 0.11, "HSE06": 0.12}, {"LAK": 0.35, "HSE06": 0.34}, {"member": "cell 2, site 161, In 5 (5 O)", "r²SCAN": 0.06, "LAK": 0.08, "HSE06": 0.07}, {"member": "cell 2, site 78, In 69 (6 O)", "note": "Its form lies over another that a wider search found at its site.", "r²SCAN": -0.04, "LAK": -0.01, "HSE06": -0.04}, {"member": "cell 2, site 78, from a later search, In 23 (6 O)", "r²SCAN": 0.07, "LAK": 0.09, "HSE06": 0.07}, {"member": "cell 3, site 100, In 50 (4 O)", "note": "Its form leaves a lasting rearrangement of the film.", "r²SCAN": 0.86, "LAK": 0.86, "HSE06": 0.93}, {"member": "cell 3, site 153, In 35 (6 O)", "r²SCAN": -0.13, "HSE06": -0.14}, {"member": "cell 3, site 165, In 43 (5 O)", "note": "Its form leaves a lasting rearrangement of the film.", "r²SCAN": 0.6, "LAK": 0.61, "HSE06": 0.64}, {"member": "cell 3, site 75, In 28 (5 O)", "r²SCAN": 0.38, "LAK": 0.37, "HSE06": 0.4}, {"member": "cell 4, site 104, In 10 (5 O)", "r²SCAN": 0.28, "HSE06": 0.3}, {"member": "cell 4, site 116, In 39 (5 O)", "r²SCAN": 0.34, "LAK": 0.34, "HSE06": 0.36}, {"member": "cell 4, site 143, In 24 (5 O)", "r²SCAN": 0.11, "LAK": 0.09, "HSE06": 0.12}, {"member": "cell 4, site 148, In 65 (6 O)", "r²SCAN": 0.07, "LAK": 0.07, "HSE06": 0.08}, {"member": "cell 5, site 125, In 19 (6 O)", "r²SCAN": 0.26, "LAK": 0.28}, {"member": "cell 5, site 128, In 44 (5 O)", "HSE06": 0.33}, {"member": "cell 5, site 153, In 20 (6 O)", "r²SCAN": -0.09, "LAK": -0.11, "HSE06": -0.1}, {"member": "cell 5, site 174, In 55 (5 O)", "r²SCAN": 0.25, "LAK": 0.26}, {"member": "cell 6, site 127, In 8 (5 O)", "note": "Its form lies over another that a wider search found at its site. Its form relaxes to another structure in HSE06.", "r²SCAN": 0.4, "LAK": 0.4, "HSE06": 0.42}, {"member": "cell 6, site 162, In 28 (6 O)", "r²SCAN": 0.62, "LAK": 0.65, "HSE06": 0.63}, {"member": "cell 6, site 176, In 60 (6 O)", "note": "Its form relaxes to another structure in HSE06.", "r²SCAN": 0.14, "LAK": 0.17, "HSE06": 0.14}, {"member": "cell 6, site 78, In 33 (6 O)", "r²SCAN": 0.6, "LAK": 0.65, "HSE06": 0.63}, {"member": "cell 7, site 129, In 55 (6 O)", "note": "Its form lies over another that a wider search found at its site.", "LAK": 0.24, "HSE06": 0.19}, {"member": "cell 7, site 157, In 35 (5 O)", "note": "Its form leaves a lasting rearrangement of the film. Its form lies over another that a wider search found at its site.", "r²SCAN": 0.03, "LAK": -0.01, "HSE06": 0.03}, {"member": "cell 7, site 78, In 52 (4 O)", "r²SCAN": 0.41, "LAK": 0.42, "HSE06": 0.41}, {"member": "cell 7, site 91, In 53 (5 O)", "LAK": 0.34, "HSE06": 0.3}]}, {"quantity": "the O 1s shift of the most changed O within 4 Å at charge −1, with the hole, in eV", "methods_and_checks": ["Plane-wave PAW DFT in VASP 6.6.1, with the potentials In_d, Ga_d_GW, Zn, O and H, at 450 eV, in a periodic amorphous cell of about 72 metal atoms, made self-consistent at the one k-point (¼, ¼, ¼). Each run begins with a rough one in PBEsol, which in a charged cell gives a BRMIX warning, as it starts from neutral atoms. Every run is a single point at a structure that r²SCAN relaxed in our DFT code, in a cell that a learned potential had quenched. A defect's structure is a minimum from a search about one site. It needn't be the lowest there, nor its charge the stable one. The cell has one defect for about 100 O, and a uniform background cancels any charge. Its O are matched to the perfect film's by the least movement, which also names any vacant site, and a distance from the defect is from the nearest of that site and its H. r²SCAN and LAK are meta-GGAs, and HSE06 is a screened hybrid. A shift is a core electron's binding energy, as XPS sees it, less its element's mean in the perfect cell. An initial-state shift has no hole, and is that of the depth of r²SCAN's 1s level, for the metals too. A shift with the hole comes from the cost in total energy of taking an electron from one atom's O 1s, In 3d, Ga 2p or Zn 2p shell and out of the cell, while the valence electrons relax, without spin, and the atoms and the other core electrons are held. That cost less the 1s level's depth is set against its mean over eight O, or two atoms of that metal, drawn at random from the perfect cell, and the difference is added to the initial-state shift. A defect's cell is aligned with the perfect one on the levels of the half of the atoms that lie furthest from the defect. The atoms described are any hydroxyl's O, the nearest metal to any H on metal and, where electrons are trapped, the nearby metal or pair of metals whose spheres gain most s electrons in r²SCAN. Beside an H, those must also match the metals that hold the electrons in our DFT code. If that leaves no O or no metal, the most changed one is added, which is that within 4 Å whose 1s level the defect moves most, up or down. In, Ga and Zn count as bonded to O within 2.65, 2.35 and 2.5 Å, and to H within 2.45, 2.2 and 2.25, and H to O within 1.3. An initial-state shift can have the wrong sign beside a defect: in our first 450 or so defects, r²SCAN's hole added 0.4 to 1.0 eV at a hydroxyl, and took 0.3 to 1.0 eV from a metal with trapped electrons, 0.2 ± 0.1 from a hydride's metal and 0.1 ± 0.2 from an O beside a vacancy. Beside a charged defect that was alone, with no free carriers, the shifts would be roughly 0.2 eV higher for each positive charge and lower for each negative one, which can be 100% of them, and that isn't added. The few drawn atoms leave the zero of the shifts with a hole unsure by about 0.04 eV, or 8% of a shift of 0.5 eV. In five defects' cells, a cutoff of 600 eV or four k-points moved r²SCAN's shifts by at most 0.01 eV, or 2% of their mean size. Between gases, such shifts were within about 5% of those of PySCF with all electrons, though each metal had only two or three gases. No larger cell was tried, and no second code has repeated a film. Against hydroxyls' measured O 1s shifts in eight crystalline hydroxides and oxyhydroxides, r²SCAN's were 14% (0.16 eV) off on average, mostly too small, which passes our bar of 25%. LAK's and HSE06's were 12% off. In amorphous InGaZnO₄, ZnGa₂O₄ and ZnAl₂O₄, seven separations of O 1s from a metal's line, less the same in that metal's own oxide, were 92% (0.23 eV) off in r²SCAN, which misses that bar, though the sources themselves scatter by 0.1 to 0.3 eV. The shifts of metal–metal bonds in GaSe and InSe had the right sign and were 33% too small, but are too few for a test. No shift at a vacancy or a hydride was checked."], "members": [{"note": "Its form leaves a lasting rearrangement of the film. Its form is of a sort that usually isn't the lowest at this charge.", "LAK": -0.18, "HSE06": -0.17}, {"member": "cell 1, site 159, O 81 (In3)", "note": "Its form is of a sort that usually isn't the lowest at this charge.", "HSE06": -0.34}, {"member": "cell 1, site 163, O 138 (In4)", "note": "Its form is of a sort that usually isn't the lowest at this charge.", "LAK": -0.61, "HSE06": -0.63}, {"note": "Its form is of a sort that usually isn't the lowest at this charge.", "r²SCAN": -0.47, "LAK": -0.5, "HSE06": -0.49}, {"member": "cell 2, site 110, O 169 (In4)", "note": "Its form is of a sort that usually isn't the lowest at this charge.", "r²SCAN": -0.37, "LAK": -0.39, "HSE06": -0.4}, {"note": "Its form is of a sort that usually isn't the lowest at this charge."}, {"member": "cell 2, site 161, O 161 (In4)", "note": "Its form is of a sort that usually isn't the lowest at this charge.", "r²SCAN": 0.09, "LAK": 0.08, "HSE06": 0.09}, {"note": "Its form lies over another that a wider search found at its site. Its form is of a sort that usually isn't the lowest at this charge.", "r²SCAN": -0.02, "LAK": -0.02, "HSE06": -0.03}, {"member": "cell 2, site 78, from a later search, O 103 (In3)", "note": "Its form is of a sort that usually isn't the lowest at this charge.", "r²SCAN": -0.7, "LAK": -0.7, "HSE06": -0.74}, {"member": "cell 3, site 100, O 97 (In3)", "note": "Its form is of a sort that usually isn't the lowest at this charge.", "r²SCAN": -0.51, "LAK": -0.52, "HSE06": -0.54}, {"member": "cell 3, site 153, O 172 (In3)", "note": "Its form is of a sort that usually isn't the lowest at this charge.", "r²SCAN": -0.56, "LAK": -0.59}, {"member": "cell 3, site 165, O 131 (In3)", "note": "Its form is of a sort that usually isn't the lowest at this charge.", "r²SCAN": -0.85, "LAK": -0.88, "HSE06": -0.88}, {"member": "cell 3, site 75, O 98 (In4)", "note": "Its form leaves a lasting rearrangement of the film. Its form is of a sort that usually isn't the lowest at this charge.", "r²SCAN": -0.19, "LAK": -0.22, "HSE06": -0.19}, {"member": "cell 4, site 104, O 106 (In3)", "note": "Its form leaves a lasting rearrangement of the film. Its form is of a sort that usually isn't the lowest at this charge.", "r²SCAN": -0.24, "LAK": -0.22, "HSE06": -0.25}, {"member": "cell 4, site 116, O 130 (In3)", "note": "Its form leaves a lasting rearrangement of the film. Its form is of a sort that usually isn't the lowest at this charge.", "r²SCAN": -0.55, "HSE06": -0.59}, {"member": "cell 4, site 143, O 168 (In4)", "note": "Its form leaves a lasting rearrangement of the film. Its form is of a sort that usually isn't the lowest at this charge.", "r²SCAN": -0.03, "LAK": -0.04, "HSE06": -0.03}, {"member": "cell 4, site 148, O 165 (In4)", "note": "Its form leaves a lasting rearrangement of the film. Its form is of a sort that usually isn't the lowest at this charge.", "r²SCAN": -0.17, "LAK": -0.16, "HSE06": -0.18}, {"member": "cell 5, site 125, O 125 (In4)", "note": "Its form is of a sort that usually isn't the lowest at this charge.", "r²SCAN": -0.69, "LAK": -0.74, "HSE06": -0.74}, {"member": "cell 5, site 128, O 78 (In4)", "note": "Its form leaves a lasting rearrangement of the film. Its form is of a sort that usually isn't the lowest at this charge.", "HSE06": -0.22}, {"member": "cell 5, site 153, O 106 (In3)", "note": "Its form is of a sort that usually isn't the lowest at this charge.", "r²SCAN": -0.68, "LAK": -0.67}, {"member": "cell 5, site 174, O 163 (In3)", "note": "Its form leaves a lasting rearrangement of the film. Its form is of a sort that usually isn't the lowest at this charge.", "r²SCAN": -0.34, "LAK": -0.35, "HSE06": -0.38}, {"member": "cell 6, site 127, O 136 (In3)", "note": "Its form is of a sort that usually isn't the lowest at this charge.", "r²SCAN": -0.6, "LAK": -0.6, "HSE06": -0.64}, {"member": "cell 6, site 162, O 157 (In4)", "note": "Its form is of a sort that usually isn't the lowest at this charge. Its form relaxes to another structure in HSE06.", "LAK": 0.14, "HSE06": 0.14}, {"member": "cell 6, site 78, O 105 (In4)", "note": "Its form is of a sort that usually isn't the lowest at this charge.", "r²SCAN": 0.01, "LAK": 0.02, "HSE06": 0.01}, {"member": "cell 7, site 129, O 162 (In4)", "note": "Its form is of a sort that usually isn't the lowest at this charge.", "LAK": -0.34}, {"member": "cell 7, site 157, O 122 (In4)", "note": "Its form is of a sort that usually isn't the lowest at this charge.", "r²SCAN": 0.35, "LAK": 0.35, "HSE06": 0.35}, {"member": "cell 7, site 78, O 114 (In4)", "note": "Its form is of a sort that usually isn't the lowest at this charge.", "r²SCAN": -0.06, "LAK": -0.08, "HSE06": -0.07}, {"member": "cell 7, site 91, O 112 (In4)", "note": "Its form leaves a lasting rearrangement of the film. Its form is of a sort that usually isn't the lowest at this charge.", "LAK": -0.37}]}, {"quantity": "the O 1s shift of a hydroxyl's O at charge +1, with the hole, in eV", "methods_and_checks": ["Plane-wave PAW DFT in VASP 6.6.1, with the potentials In_d, Ga_d_GW, Zn, O and H, at 450 eV, in a periodic amorphous cell of about 72 metal atoms, made self-consistent at the one k-point (¼, ¼, ¼). Each run begins with a rough one in PBEsol, which in a charged cell gives a BRMIX warning, as it starts from neutral atoms. Every run is a single point at a structure that r²SCAN relaxed in our DFT code, in a cell that a learned potential had quenched. A defect's structure is a minimum from a search about one site. It needn't be the lowest there, nor its charge the stable one. The cell has one defect for about 100 O, and a uniform background cancels any charge. Its O are matched to the perfect film's by the least movement, which also names any vacant site, and a distance from the defect is from the nearest of that site and its H. r²SCAN and LAK are meta-GGAs, and HSE06 is a screened hybrid. A shift is a core electron's binding energy, as XPS sees it, less its element's mean in the perfect cell. An initial-state shift has no hole, and is that of the depth of r²SCAN's 1s level, for the metals too. A shift with the hole comes from the cost in total energy of taking an electron from one atom's O 1s, In 3d, Ga 2p or Zn 2p shell and out of the cell, while the valence electrons relax, without spin, and the atoms and the other core electrons are held. That cost less the 1s level's depth is set against its mean over eight O, or two atoms of that metal, drawn at random from the perfect cell, and the difference is added to the initial-state shift. A defect's cell is aligned with the perfect one on the levels of the half of the atoms that lie furthest from the defect. The atoms described are any hydroxyl's O, the nearest metal to any H on metal and, where electrons are trapped, the nearby metal or pair of metals whose spheres gain most s electrons in r²SCAN. Beside an H, those must also match the metals that hold the electrons in our DFT code. If that leaves no O or no metal, the most changed one is added, which is that within 4 Å whose 1s level the defect moves most, up or down. In, Ga and Zn count as bonded to O within 2.65, 2.35 and 2.5 Å, and to H within 2.45, 2.2 and 2.25, and H to O within 1.3. An initial-state shift can have the wrong sign beside a defect: in our first 450 or so defects, r²SCAN's hole added 0.4 to 1.0 eV at a hydroxyl, and took 0.3 to 1.0 eV from a metal with trapped electrons, 0.2 ± 0.1 from a hydride's metal and 0.1 ± 0.2 from an O beside a vacancy. Beside a charged defect that was alone, with no free carriers, the shifts would be roughly 0.2 eV higher for each positive charge and lower for each negative one, which can be 100% of them, and that isn't added. The few drawn atoms leave the zero of the shifts with a hole unsure by about 0.04 eV, or 8% of a shift of 0.5 eV. In five defects' cells, a cutoff of 600 eV or four k-points moved r²SCAN's shifts by at most 0.01 eV, or 2% of their mean size. Between gases, such shifts were within about 5% of those of PySCF with all electrons, though each metal had only two or three gases. No larger cell was tried, and no second code has repeated a film. Against hydroxyls' measured O 1s shifts in eight crystalline hydroxides and oxyhydroxides, r²SCAN's were 14% (0.16 eV) off on average, mostly too small, which passes our bar of 25%. LAK's and HSE06's were 12% off. In amorphous InGaZnO₄, ZnGa₂O₄ and ZnAl₂O₄, seven separations of O 1s from a metal's line, less the same in that metal's own oxide, were 92% (0.23 eV) off in r²SCAN, which misses that bar, though the sources themselves scatter by 0.1 to 0.3 eV. The shifts of metal–metal bonds in GaSe and InSe had the right sign and were 33% too small, but are too few for a test. No shift at a vacancy or a hydride was checked."], "members": [{"r²SCAN": 1.43, "LAK": 1.54, "HSE06": 1.43}, {"member": "cell 1, site 159, O 85 (In3)", "r²SCAN": 1.46, "HSE06": 1.45}, {"member": "cell 1, site 163, O 114 (In3)", "note": "Its form relaxes to another structure in HSE06.", "r²SCAN": 2.08, "LAK": 2.24, "HSE06": 2.1}, {"member": "cell 1, site 90, O 179 (In3)", "r²SCAN": 1.03, "LAK": 1.12, "HSE06": 1.02}, {"member": "cell 2, site 110, O 165 (In3)", "r²SCAN": 2.1, "LAK": 2.23, "HSE06": 2.12}, {"r²SCAN": 1.77, "LAK": 1.92, "HSE06": 1.8}, {"member": "cell 2, site 161, O 121 (In2)", "r²SCAN": 1.49, "LAK": 1.67, "HSE06": 1.49}, {"member": "cell 2, site 78, O 78 (In3)", "note": "Its form lies over another that a wider search found at its site.", "r²SCAN": 1.89, "LAK": 2.06, "HSE06": 1.9}, {"member": "cell 2, site 78, from a later search, O 78 (In3)", "r²SCAN": 1.57, "LAK": 1.73, "HSE06": 1.58}, {"member": "cell 3, site 100, O 89 (In2)", "note": "Its form leaves a lasting rearrangement of the film.", "r²SCAN": 1.89, "LAK": 2.04, "HSE06": 1.92}, {"member": "cell 3, site 153, O 156 (In4)", "r²SCAN": 1.54, "LAK": 1.68, "HSE06": 1.53}, {"member": "cell 3, site 165, O 165 (In2)", "note": "Its form leaves a lasting rearrangement of the film.", "r²SCAN": 1.22, "LAK": 1.38}, {"member": "cell 3, site 75, O 109 (In3)", "r²SCAN": 1.49, "LAK": 1.65, "HSE06": 1.51}, {"member": "cell 4, site 104, O 147 (In3)", "r²SCAN": 1.87, "LAK": 2.04, "HSE06": 1.89}, {"member": "cell 4, site 116, O 133 (In3)", "r²SCAN": 1.49, "LAK": 1.65, "HSE06": 1.49}, {"member": "cell 4, site 143, O 143 (In2)", "r²SCAN": 0.9, "LAK": 1.06, "HSE06": 0.88}, {"member": "cell 4, site 148, O 151 (In3)", "r²SCAN": 2.35, "LAK": 2.54, "HSE06": 2.38}, {"member": "cell 5, site 125, O 105 (In3)", "r²SCAN": 1.69, "LAK": 1.83, "HSE06": 1.7}, {"member": "cell 5, site 128, O 162 (In2)", "r²SCAN": 1.37, "LAK": 1.51, "HSE06": 1.36}, {"member": "cell 5, site 153, O 153 (In3)", "r²SCAN": 1.38, "LAK": 1.54, "HSE06": 1.37}, {"member": "cell 5, site 174, O 108 (In3)", "r²SCAN": 1.59, "LAK": 1.74, "HSE06": 1.59}, {"member": "cell 6, site 127, O 127 (In3)", "note": "Its form lies over another that a wider search found at its site. Its form relaxes to another structure in HSE06.", "r²SCAN": 2.06, "LAK": 2.2, "HSE06": 2.08}, {"member": "cell 6, site 162, O 163 (In3)", "r²SCAN": 1.65, "HSE06": 1.66}, {"member": "cell 6, site 176, O 176 (In3)", "note": "Its form relaxes to another structure in HSE06.", "r²SCAN": 1.9, "LAK": 2.07, "HSE06": 1.89}, {"member": "cell 6, site 78, O 123 (In3)", "r²SCAN": 1.9, "LAK": 2.08, "HSE06": 1.91}, {"member": "cell 7, site 129, O 116 (In3)", "note": "Its form lies over another that a wider search found at its site.", "r²SCAN": 2.38, "LAK": 2.52, "HSE06": 2.4}, {"member": "cell 7, site 157, O 157 (In3)", "note": "Its form leaves a lasting rearrangement of the film. Its form lies over another that a wider search found at its site.", "r²SCAN": 1.19, "LAK": 1.32, "HSE06": 1.19}, {"member": "cell 7, site 78, O 127 (In2)", "r²SCAN": 1.26, "LAK": 1.42, "HSE06": 1.25}, {"member": "cell 7, site 91, O 110 (In3)", "r²SCAN": 1.2, "LAK": 1.33, "HSE06": 1.2}]}, {"quantity": "the O 1s shift of a hydroxyl's O at charge −1 (with two electrons trapped on metals), with the hole, in eV", "methods_and_checks": ["Plane-wave PAW DFT in VASP 6.6.1, with the potentials In_d, Ga_d_GW, Zn, O and H, at 450 eV, in a periodic amorphous cell of about 72 metal atoms, made self-consistent at the one k-point (¼, ¼, ¼). Each run begins with a rough one in PBEsol, which in a charged cell gives a BRMIX warning, as it starts from neutral atoms. Every run is a single point at a structure that r²SCAN relaxed in our DFT code, in a cell that a learned potential had quenched. A defect's structure is a minimum from a search about one site. It needn't be the lowest there, nor its charge the stable one. The cell has one defect for about 100 O, and a uniform background cancels any charge. Its O are matched to the perfect film's by the least movement, which also names any vacant site, and a distance from the defect is from the nearest of that site and its H. r²SCAN and LAK are meta-GGAs, and HSE06 is a screened hybrid. A shift is a core electron's binding energy, as XPS sees it, less its element's mean in the perfect cell. An initial-state shift has no hole, and is that of the depth of r²SCAN's 1s level, for the metals too. A shift with the hole comes from the cost in total energy of taking an electron from one atom's O 1s, In 3d, Ga 2p or Zn 2p shell and out of the cell, while the valence electrons relax, without spin, and the atoms and the other core electrons are held. That cost less the 1s level's depth is set against its mean over eight O, or two atoms of that metal, drawn at random from the perfect cell, and the difference is added to the initial-state shift. A defect's cell is aligned with the perfect one on the levels of the half of the atoms that lie furthest from the defect. The atoms described are any hydroxyl's O, the nearest metal to any H on metal and, where electrons are trapped, the nearby metal or pair of metals whose spheres gain most s electrons in r²SCAN. Beside an H, those must also match the metals that hold the electrons in our DFT code. If that leaves no O or no metal, the most changed one is added, which is that within 4 Å whose 1s level the defect moves most, up or down. In, Ga and Zn count as bonded to O within 2.65, 2.35 and 2.5 Å, and to H within 2.45, 2.2 and 2.25, and H to O within 1.3. An initial-state shift can have the wrong sign beside a defect: in our first 450 or so defects, r²SCAN's hole added 0.4 to 1.0 eV at a hydroxyl, and took 0.3 to 1.0 eV from a metal with trapped electrons, 0.2 ± 0.1 from a hydride's metal and 0.1 ± 0.2 from an O beside a vacancy. Beside a charged defect that was alone, with no free carriers, the shifts would be roughly 0.2 eV higher for each positive charge and lower for each negative one, which can be 100% of them, and that isn't added. The few drawn atoms leave the zero of the shifts with a hole unsure by about 0.04 eV, or 8% of a shift of 0.5 eV. In five defects' cells, a cutoff of 600 eV or four k-points moved r²SCAN's shifts by at most 0.01 eV, or 2% of their mean size. Between gases, such shifts were within about 5% of those of PySCF with all electrons, though each metal had only two or three gases. No larger cell was tried, and no second code has repeated a film. Against hydroxyls' measured O 1s shifts in eight crystalline hydroxides and oxyhydroxides, r²SCAN's were 14% (0.16 eV) off on average, mostly too small, which passes our bar of 25%. LAK's and HSE06's were 12% off. In amorphous InGaZnO₄, ZnGa₂O₄ and ZnAl₂O₄, seven separations of O 1s from a metal's line, less the same in that metal's own oxide, were 92% (0.23 eV) off in r²SCAN, which misses that bar, though the sources themselves scatter by 0.1 to 0.3 eV. The shifts of metal–metal bonds in GaSe and InSe had the right sign and were 33% too small, but are too few for a test. No shift at a vacancy or a hydride was checked."], "members": [{"note": "Its form is shallow in r²SCAN, and may ionise in a larger cell. Its form leaves a lasting rearrangement of the film. Its form is of a sort that in HSE06 is almost never as stable as charge +1, except in Ga-rich films with no In. Its form relaxes to another structure in HSE06.", "r²SCAN": 1.4, "LAK": 1.53, "HSE06": 1.38}, {"member": "cell 1, site 159, O 85 (In3)", "note": "Its form is shallow in r²SCAN, and may ionise in a larger cell. Its form leaves a lasting rearrangement of the film. Its form is of a sort that in HSE06 is almost never as stable as charge +1, except in Ga-rich films with no In.", "r²SCAN": 1.56, "LAK": 1.69, "HSE06": 1.55}, {"member": "cell 1, site 163, O 119 (In3)", "note": "Its form is shallow in r²SCAN, and may ionise in a larger cell. Its form leaves a lasting rearrangement of the film. Its form is of a sort that in HSE06 is almost never as stable as charge +1, except in Ga-rich films with no In.", "r²SCAN": 1.69, "LAK": 1.82, "HSE06": 1.65}, {"member": "cell 1, site 90, O 167 (In3)", "note": "Its form leaves a lasting rearrangement of the film. Its form is of a sort that in HSE06 is almost never as stable as charge +1, except in Ga-rich films with no In. Its form relaxes to another structure in HSE06.", "r²SCAN": 1.25, "LAK": 1.37}, {"member": "cell 2, site 110, O 110 (In3)", "note": "Its form is shallow in r²SCAN, and may ionise in a larger cell. Its form lies over another that a wider search found at its site. Its form is of a sort that in HSE06 is almost never as stable as charge +1, except in Ga-rich films with no In.", "r²SCAN": 1.04, "LAK": 1.15, "HSE06": 1.0}, {"note": "Its form is shallow in r²SCAN, and may ionise in a larger cell. Its form leaves a lasting rearrangement of the film. Its form is of a sort that in HSE06 is almost never as stable as charge +1, except in Ga-rich films with no In."}, {"member": "cell 2, site 161, O 121 (In2)", "note": "Its form is shallow in r²SCAN, and may ionise in a larger cell. Its form leaves a lasting rearrangement of the film. Its form is of a sort that in HSE06 is almost never as stable as charge +1, except in Ga-rich films with no In.", "r²SCAN": 1.33, "LAK": 1.48, "HSE06": 1.33}, {"member": "cell 2, site 78, O 168 (In3)", "note": "Its form is shallow in r²SCAN, and may ionise in a larger cell. Its form leaves a lasting rearrangement of the film. Its form lies over another that a wider search found at its site. Its form is of a sort that in HSE06 is almost never as stable as charge +1, except in Ga-rich films with no In.", "r²SCAN": 0.92, "LAK": 1.05, "HSE06": 0.89}, {"member": "cell 2, site 78, from a later search, O 78 (In3)", "note": "Its form is shallow in r²SCAN, and may ionise in a larger cell. Its form leaves a lasting rearrangement of the film. Its form is of a sort that in HSE06 is almost never as stable as charge +1, except in Ga-rich films with no In."}, {"member": "cell 3, site 100, O 89 (In3)", "note": "Its form is shallow in r²SCAN, and may ionise in a larger cell. Its form is of a sort that in HSE06 is almost never as stable as charge +1, except in Ga-rich films with no In.", "r²SCAN": 0.94, "LAK": 1.01, "HSE06": 0.88}, {"member": "cell 3, site 153, O 153 (In3)", "note": "Its form is shallow in r²SCAN, and may ionise in a larger cell. Its form leaves a lasting rearrangement of the film. Its form is of a sort that in HSE06 is almost never as stable as charge +1, except in Ga-rich films with no In.", "r²SCAN": 1.36, "LAK": 1.48, "HSE06": 1.34}, {"member": "cell 3, site 165, O 98 (In3)", "note": "Its form is shallow in r²SCAN, and may ionise in a larger cell. Its form is of a sort that in HSE06 is almost never as stable as charge +1, except in Ga-rich films with no In.", "r²SCAN": 1.25, "LAK": 1.36}, {"member": "cell 3, site 75, O 75 (In3)", "note": "Its form is shallow in r²SCAN, and may ionise in a larger cell. Its form leaves a lasting rearrangement of the film. Its form lies over another that a wider search found at its site. Its form is of a sort that in HSE06 is almost never as stable as charge +1, except in Ga-rich films with no In.", "r²SCAN": 1.33, "LAK": 1.46, "HSE06": 1.31}, {"member": "cell 3, site 75, from a search of the whole cell, O 109 (In3)", "note": "Its form is shallow in r²SCAN, and may ionise in a larger cell. Its form leaves a lasting rearrangement of the film. Its form is of a sort that in HSE06 is almost never as stable as charge +1, except in Ga-rich films with no In.", "r²SCAN": 1.0, "HSE06": 0.96}, {"member": "cell 4, site 104, O 147 (In3)", "note": "Its form is shallow in r²SCAN, and may ionise in a larger cell. Its form leaves a lasting rearrangement of the film. Its form is of a sort that in HSE06 is almost never as stable as charge +1, except in Ga-rich films with no In.", "r²SCAN": 1.76, "LAK": 1.93, "HSE06": 1.77}, {"member": "cell 4, site 116, O 130 (In3)", "note": "Its form is shallow in r²SCAN, and may ionise in a larger cell. Its form leaves a lasting rearrangement of the film. Its form is of a sort that in HSE06 is almost never as stable as charge +1, except in Ga-rich films with no In.", "r²SCAN": 1.3, "LAK": 1.43, "HSE06": 1.25}, {"member": "cell 4, site 143, O 143 (In3)", "note": "Its form is shallow in r²SCAN, and may ionise in a larger cell. Its form is of a sort that in HSE06 is almost never as stable as charge +1, except in Ga-rich films with no In.", "r²SCAN": 1.34, "LAK": 1.51, "HSE06": 1.3}, {"member": "cell 4, site 148, O 142 (In3)", "note": "Its form leaves a lasting rearrangement of the film. Its form is of a sort that in HSE06 is almost never as stable as charge +1, except in Ga-rich films with no In.", "r²SCAN": 1.46, "HSE06": 1.47}, {"member": "cell 5, site 125, O 111 (In3)", "note": "Its form is shallow in r²SCAN, and may ionise in a larger cell. Its form lies over another that a wider search found at its site. Its form is of a sort that in HSE06 is almost never as stable as charge +1, except in Ga-rich films with no In. Its form relaxes to another structure in HSE06.", "r²SCAN": 1.08, "LAK": 1.16, "HSE06": 1.02}, {"member": "cell 5, site 125, from a search of the whole cell, O 105 (In3)", "note": "Its form is shallow in r²SCAN, and may ionise in a larger cell. Its form leaves a lasting rearrangement of the film. Its form is of a sort that in HSE06 is almost never as stable as charge +1, except in Ga-rich films with no In.", "r²SCAN": 1.44, "LAK": 1.58, "HSE06": 1.42}, {"member": "cell 5, site 128, O 78 (In3)", "note": "Its form is shallow in r²SCAN, and may ionise in a larger cell. Its form lies over another that a wider search found at its site. Its form is of a sort that in HSE06 is almost never as stable as charge +1, except in Ga-rich films with no In.", "r²SCAN": 0.84, "LAK": 0.91, "HSE06": 0.78}, {"member": "cell 5, site 128, from a search of the whole cell, O 162 (In2)", "note": "Its form is shallow in r²SCAN, and may ionise in a larger cell. Its form is of a sort that in HSE06 is almost never as stable as charge +1, except in Ga-rich films with no In.", "r²SCAN": 1.4, "LAK": 1.53, "HSE06": 1.36}, {"member": "cell 5, site 153, O 179 (In3)", "note": "Its form is shallow in r²SCAN, and may ionise in a larger cell. Its form leaves a lasting rearrangement of the film. Its form lies over another that a wider search found at its site. Its form is of a sort that in HSE06 is almost never as stable as charge +1, except in Ga-rich films with no In.", "r²SCAN": 0.48, "LAK": 0.56, "HSE06": 0.44}, {"member": "cell 5, site 174, O 74 (In2)", "note": "Its form leaves a lasting rearrangement of the film. Its form is of a sort that in HSE06 is almost never as stable as charge +1, except in Ga-rich films with no In.", "LAK": 1.22, "HSE06": 1.08}, {"member": "cell 6, site 127, O 127 (In3)", "note": "Its form is shallow in r²SCAN, and may ionise in a larger cell. Its form leaves a lasting rearrangement of the film. Its form lies over another that a wider search found at its site. Its form is of a sort that in HSE06 is almost never as stable as charge +1, except in Ga-rich films with no In. Its form relaxes to another structure in HSE06.", "r²SCAN": 1.95, "LAK": 2.05, "HSE06": 1.91}, {"member": "cell 6, site 127, from a search of the whole cell, O 84 (In2)", "note": "Its form is of a sort that in HSE06 is almost never as stable as charge +1, except in Ga-rich films with no In.", "r²SCAN": 0.93, "LAK": 1.05, "HSE06": 0.9}, {"member": "cell 6, site 162, O 90 (In3)", "note": "Its form is shallow in r²SCAN, and may ionise in a larger cell. Its form leaves a lasting rearrangement of the film. Its form lies over another that a wider search found at its site. Its form is of a sort that in HSE06 is almost never as stable as charge +1, except in Ga-rich films with no In.", "r²SCAN": 0.63, "LAK": 0.73}, {"member": "cell 6, site 162, from a search of the whole cell, O 151 (In3)", "note": "Its form leaves a lasting rearrangement of the film. Its form is of a sort that in HSE06 is almost never as stable as charge +1, except in Ga-rich films with no In.", "r²SCAN": 1.27, "LAK": 1.42, "HSE06": 1.25}, {"member": "cell 6, site 176, O 98 (In3)", "note": "Its form is shallow in r²SCAN, and may ionise in a larger cell. Its form is of a sort that in HSE06 is almost never as stable as charge +1, except in Ga-rich films with no In.", "r²SCAN": 1.87, "LAK": 2.01, "HSE06": 1.86}, {"member": "cell 6, site 78, O 120 (In3)", "note": "Its form is shallow in r²SCAN, and may ionise in a larger cell. Its form leaves a lasting rearrangement of the film. Its form lies over another that a wider search found at its site. Its form is of a sort that in HSE06 is almost never as stable as charge +1, except in Ga-rich films with no In.", "r²SCAN": 0.63, "LAK": 0.69, "HSE06": 0.56}, {"member": "cell 7, site 129, O 162 (In3)", "note": "Its form is shallow in r²SCAN, and may ionise in a larger cell. Its form leaves a lasting rearrangement of the film. Its form is of a sort that in HSE06 is almost never as stable as charge +1, except in Ga-rich films with no In.", "r²SCAN": 1.96, "LAK": 2.09, "HSE06": 1.95}, {"member": "cell 7, site 157, O 96 (In3)", "note": "Its form is shallow in r²SCAN, and may ionise in a larger cell. Its form leaves a lasting rearrangement of the film. Its form lies over another that a wider search found at its site. Its form is of a sort that in HSE06 is almost never as stable as charge +1, except in Ga-rich films with no In.", "r²SCAN": 0.77, "LAK": 0.88, "HSE06": 0.7}, {"member": "cell 7, site 78, O 107 (In3)", "note": "Its form leaves a lasting rearrangement of the film. Its form lies over another that a wider search found at its site. Its form is of a sort that in HSE06 is almost never as stable as charge +1, except in Ga-rich films with no In.", "r²SCAN": 1.04, "LAK": 1.19, "HSE06": 1.0}, {"member": "cell 7, site 78, from a search of the whole cell, O 95 (In3)", "note": "Its form leaves a lasting rearrangement of the film. Its form is of a sort that in HSE06 is almost never as stable as charge +1, except in Ga-rich films with no In.", "r²SCAN": 0.79, "LAK": 0.93, "HSE06": 0.73}, {"member": "cell 7, site 91, O 163 (In3)", "note": "Its form is shallow in r²SCAN, and may ionise in a larger cell. Its form leaves a lasting rearrangement of the film. Its form is of a sort that in HSE06 is almost never as stable as charge +1, except in Ga-rich films with no In.", "LAK": 1.2, "HSE06": 1.05}]}]}